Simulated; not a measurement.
{"material": "V in Mo at 500 K", "family": "solutes at the grain boundaries of liners, plugs and other chip metals", "design": {"metal": "Mo", "solute": "V", "kelvin": 500}, "subject": "A solute's segregation to high-angle grain boundaries of a metal", "method": "The DFT code: r²SCAN with PAW at 420 eV and Gaussian smearing of 0.2 eV, extrapolated to none, with spin where the host is Co, and a starting spin on solutes that may keep one. One solute lies in a crystal of 96 to 128 atoms, or at one of three high-angle boundaries in a periodic bicrystal of 80 to 112. The learned potential PET-OMat (or PET-MAD, for Ti, and for O and F in Co, Mo and W) picks up to four sites at each, and DFT relaxes them. The boundaries' widths, the harmonic vibrations and the thermal expansion come from such a potential. White and Coghlan's isotherm combines the sites. Each energy is corrected, from DFT's stress, for the strain that the cell would release if the grain could swell or the boundary widen. The boundary's stiffness is the potential's.", "check_against_measurements": {"summary": "No usable free energy of one solute was found measured in any of these metals, so the checks are on others. On fourteen pairs in Cu, Ni, Al, Pt and Nb, the change between two solutes was 0.28 eV off, against 0.46 for predicting no change, and on ten in Fe it was 0.55 against 0.35, mostly since P and S were 1.1 and 0.7 eV too strong, with nearly every large change in the right direction. The measured values were about 0.6 of ours, so the error grows with the strength. Four pairs in hcp metals were checked, which is too few for a verdict. Ca and Y in Mg (−0.37 and −0.25 eV) were near the −0.32 and −0.27 that we derived from single boundaries' profiles (Mouhib 2024, whose own value from the peak is about −0.16, and Robson 2016). Co and Cr in Zr were too strong by 1.2 and 0.5 eV, against tracer diffusion's −0.07 and 0 (Corvalán Moya 2007), and the cause is unchecked. In an as-grown Ru film, which needn't be at equilibrium, one impurity that segregates in our calculation wasn't enriched at the boundaries (Wang and co-workers). Nothing checks the deepest site or the added volume, and the clean boundaries' energies, which the reports print, failed a check against hot metals, by threefold in W and Mo.", "properties": {"free energy of segregation to the boundaries": {"bar": "unchecked", "least_change_taken_as_resolved": "0.7 eV"}}, "failed": {"a clean boundary's energy": "an error in a change of 0.60 in the logarithm, against a bar of 0.30 and 0.50 for predicting no change"}}, "limits": "Three ordered boundaries stand for a polycrystal's. The sites fill independently, so solutes neither attract nor repel one another, beyond their own images 5 to 10 Å away. Whether the solute would dissolve or precipitate isn't tested. A site is set aside if the boundary rebuilds around it and stays so without the solute. In the small cell one grain can slide about 1 Å towards a solute. Such sites are kept, and their number is rough. A solute with no preference comes out near −0.05 eV, since the sites that are counted can make several monolayers. The boundaries in Ti, hcp Co and Au include twins or other boundaries of low energy, since some that are more general rebuild in the potential. r²SCAN in the DFT code gives hcp Co a fault of −75 mJ/m², against a measured 27 (Korner 1983), and magnetises Pd, which is held nonmagnetic here. The causes are unchecked. A solute with spin starts from one state in each cell, and no lower one is sought. In test cells of non-magnetic metals, of which only Cu's had a grain boundary, other starts lowered none by more than 0.13 eV, except Co in Au (0.7 eV). At the twist boundaries of Ti and hcp Co, the k-mesh lacks some of the cell's symmetry along its long axis, which the DFT code may warn of. The effect wasn't measured.", "values": [{"property": "volume that one dissolved atom adds", "value": -2.45, "unit": "Å³"}, {"property": "free energy of segregation to the boundaries", "value": -0.024, "unit": "eV"}, {"property": "segregation energy at the deepest site that was calculated", "value": -0.021, "unit": "eV"}], "free_energy_of_segregation_eV_by_kelvin": {"400": -0.015, "500": -0.024, "600": -0.034, "700": -0.045, "800": -0.057, "900": -0.069}, "report": "Mo is bcc here, with a = 3.151 Å and a bulk modulus of 271 GPa.\nIn the grain, V (in place of one Mo, 14 neighbours at 2.71–3.14 Å and the next at 4.45) changes the volume by -2.45 Å³, or -16% of one Mo atom's. The learned potential PET-OMat relaxed that cell, and r²SCAN's forces on it were too small to ask for a further step.\nThe energy to move one V from the grain to each site, without vibrations, so that a negative one attracts it. The learned potential PET-OMat picked and first relaxed these sites, and r²SCAN in the DFT code relaxed them further wherever its forces asked for that. A site's number names a place in that clean boundary, and is the same for every solute in this metal. Its count can take in other sites that are nearly alike.\n  Σ3(111) tilt, clean 2.05 J/m² at 0 K:\n    -0.02 eV, counted as 11.6 sites/nm² (in place of one Mo, 0.1 Å from site 1, with like sites only 2.45 Å apart, 11 neighbours at 2.39–3.01 Å and the next at 3.95)\n    +0.11 eV, counted as 11.6 sites/nm² (in place of one Mo, 0.0 Å from site 5, with like sites only 2.75 Å apart, 14 neighbours at 2.71–3.15 Å and the next at 4.32)\n    +0.15 eV, counted as 11.6 sites/nm² (in place of one Mo, 0.0 Å from site 4, 14 neighbours at 2.70–3.13 Å and the next at 4.45)\n  Σ5(310) tilt, clean 1.83 J/m² at 0 K:\n    +0.06 eV, counted as 12.7 sites/nm² (in place of one Mo, 0.0 Å from site 4, 14 neighbours at 2.61–3.29 Å and the next at 4.32)\n    +0.07 eV, counted as 12.7 sites/nm² (in place of one Mo, 0.0 Å from site 2, with like sites only 2.54 Å apart, 13 neighbours at 2.50–3.32 Å and the next at 3.98)\n    +0.17 eV, counted as 12.7 sites/nm² (in place of one Mo, 0.0 Å from site 3, 13 neighbours at 2.61–3.15 Å and the next at 3.98)\n  Σ5(210) tilt, clean 2.24 J/m² at 0 K:\n    +0.01 eV, counted as 9.0 sites/nm² (in place of one Mo, 0.1 Å from site 5, 13 neighbours at 2.45–3.37 Å and the next at 4.06)\n    +0.04 eV, counted as 4.5 sites/nm² (in place of one Mo, 0.0 Å from site 11, 14 neighbours at 2.61–3.23 Å and the next at 4.16)\n    +0.08 eV, counted as 4.5 sites/nm² (in place of one Mo, 0.1 Å from site 1, 12 neighbours at 2.46–3.15 Å and the next at 4.06)\n    +0.14 eV, counted as 4.5 sites/nm² (interstitial, 10 neighbours at 2.37–2.96 Å and the next at 3.91)\nTo the three boundaries together, at 500 K and a quarter of a monolayer, the free energy of segregation is -0.02 eV. It would be +0.01 without the vibrations and thermal expansion, which are the learned potential's, on the structures that it relaxed.", "cells": [{"cell": "clean grain", "k_mesh": [6, 6, 6], "energy_eV": -635852.1504372944, "stress_GPa": [[0.0661, 0.0, -0.0], [0.0, 0.0661, 0.0], [-0.0, 0.0, 0.0661]], "total_site_moment_bohr_magnetons": 0.0, "start_made_by": "the ideal lattice", "start_angstrom": {"symbols": ["Mo", "Mo", "Mo", "Mo", "Mo", "Mo", "Mo", "Mo", "Mo", "Mo", "Mo", "Mo", "Mo", "Mo", "Mo", "Mo", "Mo", "Mo", "Mo", "Mo", "Mo", "Mo", "Mo", "Mo", "Mo", "Mo", "Mo", "Mo", "Mo", "Mo", "Mo", "Mo", "Mo", "Mo", "Mo", "Mo", "Mo", "Mo", "Mo", "Mo", "Mo", "Mo", "Mo", "Mo", "Mo", "Mo", "Mo", "Mo", "Mo", "Mo", "Mo", "Mo", "Mo", "Mo", "Mo", "Mo", "Mo", "Mo", "Mo", "Mo", "Mo", "Mo", "Mo", "Mo", "Mo", "Mo", "Mo", "Mo", "Mo", "Mo", "Mo", "Mo", "Mo", "Mo", "Mo", "Mo", "Mo", "Mo", "Mo", "Mo", "Mo", "Mo", "Mo", "Mo", "Mo", "Mo", "Mo", "Mo", "Mo", "Mo", "Mo", "Mo", "Mo", "Mo", "Mo", "Mo", "Mo", "Mo", "Mo", "Mo", "Mo", "Mo", "Mo", "Mo", "Mo", "Mo", "Mo", "Mo", "Mo", "Mo", "Mo", "Mo", "Mo", "Mo", "Mo", "Mo", "Mo", "Mo", "Mo", "Mo", "Mo", "Mo", "Mo", "Mo", "Mo", "Mo", "Mo", "Mo"], "cell": [[12.6044, 0.0, 0.0], [0.0, 12.6044, 0.0], [0.0, 0.0, 12.6044]], "positions": [[0.0, 0.0, 0.0], [1.57555, 1.57555, 1.57555], [0.0, 0.0, 3.1511], [1.57555, 1.57555, 4.72665], [0.0, 0.0, 6.3022], [1.57555, 1.57555, 7.87775], [0.0, 0.0, 9.4533], [1.57555, 1.57555, 11.02885], [0.0, 3.1511, 0.0], [1.57555, 4.72665, 1.57555], [0.0, 3.1511, 3.1511], [1.57555, 4.72665, 4.72665], [0.0, 3.1511, 6.3022], [1.57555, 4.72665, 7.87775], [0.0, 3.1511, 9.4533], [1.57555, 4.72665, 11.02885], [0.0, 6.3022, 0.0], [1.57555, 7.87775, 1.57555], [0.0, 6.3022, 3.1511], [1.57555, 7.87775, 4.72665], [0.0, 6.3022, 6.3022], [1.57555, 7.87775, 7.87775], [0.0, 6.3022, 9.4533], [1.57555, 7.87775, 11.02885], [0.0, 9.4533, 0.0], [1.57555, 11.02885, 1.57555], [0.0, 9.4533, 3.1511], [1.57555, 11.02885, 4.72665], [0.0, 9.4533, 6.3022], [1.57555, 11.02885, 7.87775], [0.0, 9.4533, 9.4533], [1.57555, 11.02885, 11.02885], [3.1511, 0.0, 0.0], [4.72665, 1.57555, 1.57555], [3.1511, 0.0, 3.1511], [4.72665, 1.57555, 4.72665], [3.1511, 0.0, 6.3022], [4.72665, 1.57555, 7.87775], [3.1511, 0.0, 9.4533], [4.72665, 1.57555, 11.02885], [3.1511, 3.1511, 0.0], [4.72665, 4.72665, 1.57555], [3.1511, 3.1511, 3.1511], [4.72665, 4.72665, 4.72665], [3.1511, 3.1511, 6.3022], [4.72665, 4.72665, 7.87775], [3.1511, 3.1511, 9.4533], [4.72665, 4.72665, 11.02885], [3.1511, 6.3022, 0.0], [4.72665, 7.87775, 1.57555], [3.1511, 6.3022, 3.1511], [4.72665, 7.87775, 4.72665], [3.1511, 6.3022, 6.3022], [4.72665, 7.87775, 7.87775], [3.1511, 6.3022, 9.4533], [4.72665, 7.87775, 11.02885], [3.1511, 9.4533, 0.0], [4.72665, 11.02885, 1.57555], [3.1511, 9.4533, 3.1511], [4.72665, 11.02885, 4.72665], [3.1511, 9.4533, 6.3022], [4.72665, 11.02885, 7.87775], [3.1511, 9.4533, 9.4533], [4.72665, 11.02885, 11.02885], [6.3022, 0.0, 0.0], [7.87775, 1.57555, 1.57555], [6.3022, 0.0, 3.1511], [7.87775, 1.57555, 4.72665], [6.3022, 0.0, 6.3022], [7.87775, 1.57555, 7.87775], [6.3022, 0.0, 9.4533], [7.87775, 1.57555, 11.02885], [6.3022, 3.1511, 0.0], [7.87775, 4.72665, 1.57555], [6.3022, 3.1511, 3.1511], [7.87775, 4.72665, 4.72665], [6.3022, 3.1511, 6.3022], [7.87775, 4.72665, 7.87775], [6.3022, 3.1511, 9.4533], [7.87775, 4.72665, 11.02885], [6.3022, 6.3022, 0.0], [7.87775, 7.87775, 1.57555], [6.3022, 6.3022, 3.1511], [7.87775, 7.87775, 4.72665], [6.3022, 6.3022, 6.3022], [7.87775, 7.87775, 7.87775], [6.3022, 6.3022, 9.4533], [7.87775, 7.87775, 11.02885], [6.3022, 9.4533, 0.0], [7.87775, 11.02885, 1.57555], [6.3022, 9.4533, 3.1511], [7.87775, 11.02885, 4.72665], [6.3022, 9.4533, 6.3022], [7.87775, 11.02885, 7.87775], [6.3022, 9.4533, 9.4533], [7.87775, 11.02885, 11.02885], [9.4533, 0.0, 0.0], [11.02885, 1.57555, 1.57555], [9.4533, 0.0, 3.1511], [11.02885, 1.57555, 4.72665], [9.4533, 0.0, 6.3022], [11.02885, 1.57555, 7.87775], [9.4533, 0.0, 9.4533], [11.02885, 1.57555, 11.02885], [9.4533, 3.1511, 0.0], [11.02885, 4.72665, 1.57555], [9.4533, 3.1511, 3.1511], [11.02885, 4.72665, 4.72665], [9.4533, 3.1511, 6.3022], [11.02885, 4.72665, 7.87775], [9.4533, 3.1511, 9.4533], [11.02885, 4.72665, 11.02885], [9.4533, 6.3022, 0.0], [11.02885, 7.87775, 1.57555], [9.4533, 6.3022, 3.1511], [11.02885, 7.87775, 4.72665], [9.4533, 6.3022, 6.3022], [11.02885, 7.87775, 7.87775], [9.4533, 6.3022, 9.4533], [11.02885, 7.87775, 11.02885], [9.4533, 9.4533, 0.0], [11.02885, 11.02885, 1.57555], [9.4533, 9.4533, 3.1511], [11.02885, 11.02885, 4.72665], [9.4533, 9.4533, 6.3022], [11.02885, 11.02885, 7.87775], [9.4533, 9.4533, 9.4533], [11.02885, 11.02885, 11.02885]]}, "relaxed_by_dft_angstrom": {"symbols": ["Mo", "Mo", "Mo", "Mo", "Mo", "Mo", "Mo", "Mo", "Mo", "Mo", "Mo", "Mo", "Mo", "Mo", "Mo", "Mo", "Mo", "Mo", "Mo", "Mo", "Mo", "Mo", "Mo", "Mo", "Mo", "Mo", "Mo", "Mo", "Mo", "Mo", "Mo", "Mo", "Mo", "Mo", "Mo", "Mo", "Mo", "Mo", "Mo", "Mo", "Mo", "Mo", "Mo", "Mo", "Mo", "Mo", "Mo", "Mo", "Mo", "Mo", "Mo", "Mo", "Mo", "Mo", "Mo", "Mo", "Mo", "Mo", "Mo", "Mo", "Mo", "Mo", "Mo", "Mo", "Mo", "Mo", "Mo", "Mo", "Mo", "Mo", "Mo", "Mo", "Mo", "Mo", "Mo", "Mo", "Mo", "Mo", "Mo", "Mo", "Mo", "Mo", "Mo", "Mo", "Mo", "Mo", "Mo", "Mo", "Mo", "Mo", "Mo", "Mo", "Mo", "Mo", "Mo", "Mo", "Mo", "Mo", "Mo", "Mo", "Mo", "Mo", "Mo", "Mo", "Mo", "Mo", "Mo", "Mo", "Mo", "Mo", "Mo", "Mo", "Mo", "Mo", "Mo", "Mo", "Mo", "Mo", "Mo", "Mo", "Mo", "Mo", "Mo", "Mo", "Mo", "Mo", "Mo", "Mo"], "cell": [[12.6044, 0.0, 0.0], [0.0, 12.6044, 0.0], [0.0, 0.0, 12.6044]], "positions": [[0.0, 0.0, 0.0], [1.57555, 1.57555, 1.57555], [0.0, 0.0, 3.1511], [1.57555, 1.57555, 4.72665], [0.0, 0.0, 6.3022], [1.57555, 1.57555, 7.87775], [0.0, 0.0, 9.4533], [1.57555, 1.57555, 11.02885], [0.0, 3.1511, 0.0], [1.57555, 4.72665, 1.57555], [0.0, 3.1511, 3.1511], [1.57555, 4.72665, 4.72665], [0.0, 3.1511, 6.3022], [1.57555, 4.72665, 7.87775], [0.0, 3.1511, 9.4533], [1.57555, 4.72665, 11.02885], [0.0, 6.3022, 0.0], [1.57555, 7.87775, 1.57555], [0.0, 6.3022, 3.1511], [1.57555, 7.87775, 4.72665], [0.0, 6.3022, 6.3022], [1.57555, 7.87775, 7.87775], [0.0, 6.3022, 9.4533], [1.57555, 7.87775, 11.02885], [0.0, 9.4533, 0.0], [1.57555, 11.02885, 1.57555], [0.0, 9.4533, 3.1511], [1.57555, 11.02885, 4.72665], [0.0, 9.4533, 6.3022], [1.57555, 11.02885, 7.87775], [0.0, 9.4533, 9.4533], [1.57555, 11.02885, 11.02885], [3.1511, 0.0, 0.0], [4.72665, 1.57555, 1.57555], [3.1511, 0.0, 3.1511], [4.72665, 1.57555, 4.72665], [3.1511, 0.0, 6.3022], [4.72665, 1.57555, 7.87775], [3.1511, 0.0, 9.4533], [4.72665, 1.57555, 11.02885], [3.1511, 3.1511, 0.0], [4.72665, 4.72665, 1.57555], [3.1511, 3.1511, 3.1511], [4.72665, 4.72665, 4.72665], [3.1511, 3.1511, 6.3022], [4.72665, 4.72665, 7.87775], [3.1511, 3.1511, 9.4533], [4.72665, 4.72665, 11.02885], [3.1511, 6.3022, 0.0], [4.72665, 7.87775, 1.57555], [3.1511, 6.3022, 3.1511], [4.72665, 7.87775, 4.72665], [3.1511, 6.3022, 6.3022], [4.72665, 7.87775, 7.87775], [3.1511, 6.3022, 9.4533], [4.72665, 7.87775, 11.02885], [3.1511, 9.4533, 0.0], [4.72665, 11.02885, 1.57555], [3.1511, 9.4533, 3.1511], [4.72665, 11.02885, 4.72665], [3.1511, 9.4533, 6.3022], [4.72665, 11.02885, 7.87775], [3.1511, 9.4533, 9.4533], [4.72665, 11.02885, 11.02885], [6.3022, 0.0, 0.0], [7.87775, 1.57555, 1.57555], [6.3022, 0.0, 3.1511], [7.87775, 1.57555, 4.72665], [6.3022, 0.0, 6.3022], [7.87775, 1.57555, 7.87775], [6.3022, 0.0, 9.4533], [7.87775, 1.57555, 11.02885], [6.3022, 3.1511, 0.0], [7.87775, 4.72665, 1.57555], [6.3022, 3.1511, 3.1511], [7.87775, 4.72665, 4.72665], [6.3022, 3.1511, 6.3022], [7.87775, 4.72665, 7.87775], [6.3022, 3.1511, 9.4533], [7.87775, 4.72665, 11.02885], [6.3022, 6.3022, 0.0], [7.87775, 7.87775, 1.57555], [6.3022, 6.3022, 3.1511], [7.87775, 7.87775, 4.72665], [6.3022, 6.3022, 6.3022], [7.87775, 7.87775, 7.87775], [6.3022, 6.3022, 9.4533], [7.87775, 7.87775, 11.02885], [6.3022, 9.4533, 0.0], [7.87775, 11.02885, 1.57555], [6.3022, 9.4533, 3.1511], [7.87775, 11.02885, 4.72665], [6.3022, 9.4533, 6.3022], [7.87775, 11.02885, 7.87775], [6.3022, 9.4533, 9.4533], [7.87775, 11.02885, 11.02885], [9.4533, 0.0, 0.0], [11.02885, 1.57555, 1.57555], [9.4533, 0.0, 3.1511], [11.02885, 1.57555, 4.72665], [9.4533, 0.0, 6.3022], [11.02885, 1.57555, 7.87775], [9.4533, 0.0, 9.4533], [11.02885, 1.57555, 11.02885], [9.4533, 3.1511, 0.0], [11.02885, 4.72665, 1.57555], [9.4533, 3.1511, 3.1511], [11.02885, 4.72665, 4.72665], [9.4533, 3.1511, 6.3022], [11.02885, 4.72665, 7.87775], [9.4533, 3.1511, 9.4533], [11.02885, 4.72665, 11.02885], [9.4533, 6.3022, 0.0], [11.02885, 7.87775, 1.57555], [9.4533, 6.3022, 3.1511], [11.02885, 7.87775, 4.72665], [9.4533, 6.3022, 6.3022], [11.02885, 7.87775, 7.87775], [9.4533, 6.3022, 9.4533], [11.02885, 7.87775, 11.02885], [9.4533, 9.4533, 0.0], [11.02885, 11.02885, 1.57555], [9.4533, 9.4533, 3.1511], [11.02885, 11.02885, 4.72665], [9.4533, 9.4533, 6.3022], [11.02885, 11.02885, 7.87775], [9.4533, 9.4533, 9.4533], [11.02885, 11.02885, 11.02885]]}}, {"cell": "grain with one V", "site": "in place of one Mo, 14 neighbours at 2.71–3.14 Å and the next at 4.45", "energy_from_the_grain_eV": 0.0, "dft_version": "0.2.0", "k_mesh": [6, 6, 6], "energy_eV": -633802.1137952346, "stress_GPa": [[0.3974, -0.0, -0.0], [-0.0, 0.3974, -0.0], [-0.0, -0.0, 0.3974]], "total_site_moment_bohr_magnetons": 0.0, "start_made_by": "relaxation in the learned potential PET-OMat", "start_angstrom": {"symbols": ["V", "Mo", "Mo", "Mo", "Mo", "Mo", "Mo", "Mo", "Mo", "Mo", "Mo", "Mo", "Mo", "Mo", "Mo", "Mo", "Mo", "Mo", "Mo", "Mo", "Mo", "Mo", "Mo", "Mo", "Mo", "Mo", "Mo", "Mo", "Mo", "Mo", "Mo", "Mo", "Mo", "Mo", "Mo", "Mo", "Mo", "Mo", "Mo", "Mo", "Mo", "Mo", "Mo", "Mo", "Mo", "Mo", "Mo", "Mo", "Mo", "Mo", "Mo", "Mo", "Mo", "Mo", "Mo", "Mo", "Mo", "Mo", "Mo", "Mo", "Mo", "Mo", "Mo", "Mo", "Mo", "Mo", "Mo", "Mo", "Mo", "Mo", "Mo", "Mo", "Mo", "Mo", "Mo", "Mo", "Mo", "Mo", "Mo", "Mo", "Mo", "Mo", "Mo", "Mo", "Mo", "Mo", "Mo", "Mo", "Mo", "Mo", "Mo", "Mo", "Mo", "Mo", "Mo", "Mo", "Mo", "Mo", "Mo", "Mo", "Mo", "Mo", "Mo", "Mo", "Mo", "Mo", "Mo", "Mo", "Mo", "Mo", "Mo", "Mo", "Mo", "Mo", "Mo", "Mo", "Mo", "Mo", "Mo", "Mo", "Mo", "Mo", "Mo", "Mo", "Mo", "Mo", "Mo", "Mo"], "cell": [[12.6044, 0.0, 0.0], [0.0, 12.6044, 0.0], [0.0, 0.0, 12.6044]], "positions": [[0.000457, 0.001355, 0.004553], [1.566843, 1.567741, 1.570939], [0.000457, 0.001355, 3.141206], [1.575234, 1.576132, 4.729323], [0.000457, 0.001355, 6.306753], [1.575234, 1.576132, 7.884183], [0.000457, 0.001355, 9.4723], [1.566843, 1.567741, 11.042567], [0.000457, 3.138008, 0.004553], [1.575234, 4.726125, 1.579329], [0.000457, 3.150622, 3.153819], [1.575617, 4.727315, 4.730512], [0.000457, 3.152027, 6.306753], [1.575617, 4.727315, 7.882993], [0.000457, 3.150622, 9.459687], [1.575234, 4.726125, 11.034176], [0.000457, 6.303555, 0.004553], [1.575234, 7.880986, 1.579329], [0.000457, 6.303555, 3.155225], [1.575617, 7.879796, 4.730512], [0.000457, 6.303555, 6.306753], [1.575617, 7.879796, 7.882993], [0.000457, 6.303555, 9.458281], [1.575234, 7.880986, 11.034176], [0.000457, 9.469102, 0.004553], [1.566843, 11.039369, 1.570939], [0.000457, 9.456489, 3.153819], [1.575234, 11.030979, 4.729323], [0.000457, 9.455083, 6.306753], [1.575234, 11.030979, 7.884183], [0.000457, 9.456489, 9.459687], [1.566843, 11.039369, 11.042567], [3.13711, 0.001355, 0.004553], [4.725227, 1.576132, 1.579329], [3.149723, 0.001355, 3.153819], [4.726417, 1.576515, 4.730512], [3.151129, 0.001355, 6.306753], [4.726417, 1.576515, 7.882993], [3.149723, 0.001355, 9.459687], [4.725227, 1.576132, 11.034176], [3.149723, 3.150622, 0.004553], [4.726417, 4.727315, 1.579713], [3.148279, 3.149177, 3.152375], [4.726853, 4.727751, 4.730948], [3.150401, 3.151299, 6.306753], [4.726853, 4.727751, 7.882557], [3.148279, 3.149177, 9.461131], [4.726417, 4.727315, 11.033793], [3.151129, 6.303555, 0.004553], [4.726417, 7.879796, 1.579713], [3.150401, 6.303555, 3.154497], [4.726853, 7.87936, 4.730948], [3.151655, 6.303555, 6.306753], [4.726853, 7.87936, 7.882557], [3.150401, 6.303555, 9.459009], [4.726417, 7.879796, 11.033793], [3.149723, 9.456489, 0.004553], [4.725227, 11.030979, 1.579329], [3.148279, 9.457934, 3.152375], [4.726417, 11.030596, 4.730512], [3.150401, 9.455811, 6.306753], [4.726417, 11.030596, 7.882993], [3.148279, 9.457934, 9.461131], [4.725227, 11.030979, 11.034176], [6.302657, 0.001355, 0.004553], [7.880087, 1.576132, 1.579329], [6.302657, 0.001355, 3.155225], [7.878898, 1.576515, 4.730512], [6.302657, 0.001355, 6.306753], [7.878898, 1.576515, 7.882993], [6.302657, 0.001355, 9.458281], [7.880087, 1.576132, 11.034176], [6.302657, 3.152027, 0.004553], [7.878898, 4.727315, 1.579713], [6.302657, 3.151299, 3.154497], [7.878462, 4.727751, 4.730948], [6.302657, 3.152553, 6.306753], [7.878462, 4.727751, 7.882557], [6.302657, 3.151299, 9.459009], [7.878898, 4.727315, 11.033793], [6.302657, 6.303555, 0.004553], [7.878898, 7.879796, 1.579713], [6.302657, 6.303555, 3.155751], [7.878462, 7.87936, 4.730948], [6.302657, 6.303555, 6.306753], [7.878462, 7.87936, 7.882557], [6.302657, 6.303555, 9.457755], [7.878898, 7.879796, 11.033793], [6.302657, 9.455083, 0.004553], [7.880087, 11.030979, 1.579329], [6.302657, 9.455811, 3.154497], [7.878898, 11.030596, 4.730512], [6.302657, 9.454557, 6.306753], [7.878898, 11.030596, 7.882993], [6.302657, 9.455811, 9.459009], [7.880087, 11.030979, 11.034176], [9.468204, 0.001355, 0.004553], [11.038471, 1.567741, 1.570939], [9.455591, 0.001355, 3.153819], [11.030081, 1.576132, 4.729323], [9.454185, 0.001355, 6.306753], [11.030081, 1.576132, 7.884183], [9.455591, 0.001355, 9.459687], [11.038471, 1.567741, 11.042567], [9.455591, 3.150622, 0.004553], [11.030081, 4.726125, 1.579329], [9.457035, 3.149177, 3.152375], [11.029697, 4.727315, 4.730512], [9.454913, 3.151299, 6.306753], [11.029697, 4.727315, 7.882993], [9.457035, 3.149177, 9.461131], [11.030081, 4.726125, 11.034176], [9.454185, 6.303555, 0.004553], [11.030081, 7.880986, 1.579329], [9.454913, 6.303555, 3.154497], [11.029697, 7.879796, 4.730512], [9.453659, 6.303555, 6.306753], [11.029697, 7.879796, 7.882993], [9.454913, 6.303555, 9.459009], [11.030081, 7.880986, 11.034176], [9.455591, 9.456489, 0.004553], [11.038471, 11.039369, 1.570939], [9.457035, 9.457934, 3.152375], [11.030081, 11.030979, 4.729323], [9.454913, 9.455811, 6.306753], [11.030081, 11.030979, 7.884183], [9.457035, 9.457934, 9.461131], [11.038471, 11.039369, 11.042567]]}, "relaxed_by_dft_angstrom": {"symbols": ["V", "Mo", "Mo", "Mo", "Mo", "Mo", "Mo", "Mo", "Mo", "Mo", "Mo", "Mo", "Mo", "Mo", "Mo", "Mo", "Mo", "Mo", "Mo", "Mo", "Mo", "Mo", "Mo", "Mo", "Mo", "Mo", "Mo", "Mo", "Mo", "Mo", "Mo", "Mo", "Mo", "Mo", "Mo", "Mo", "Mo", "Mo", "Mo", "Mo", "Mo", "Mo", "Mo", "Mo", "Mo", "Mo", "Mo", "Mo", "Mo", "Mo", "Mo", "Mo", "Mo", "Mo", "Mo", "Mo", "Mo", "Mo", "Mo", "Mo", "Mo", "Mo", "Mo", "Mo", "Mo", "Mo", "Mo", "Mo", "Mo", "Mo", "Mo", "Mo", "Mo", "Mo", "Mo", "Mo", "Mo", "Mo", "Mo", "Mo", "Mo", "Mo", "Mo", "Mo", "Mo", "Mo", "Mo", "Mo", "Mo", "Mo", "Mo", "Mo", "Mo", "Mo", "Mo", "Mo", "Mo", "Mo", "Mo", "Mo", "Mo", "Mo", "Mo", "Mo", "Mo", "Mo", "Mo", "Mo", "Mo", "Mo", "Mo", "Mo", "Mo", "Mo", "Mo", "Mo", "Mo", "Mo", "Mo", "Mo", "Mo", "Mo", "Mo", "Mo", "Mo", "Mo", "Mo", "Mo"], "cell": [[12.6044, 0.0, 0.0], [0.0, 12.6044, 0.0], [0.0, 0.0, 12.6044]], "positions": [[0.000457, 0.001355, 0.004553], [1.566843, 1.567741, 1.570939], [0.000457, 0.001355, 3.141206], [1.575234, 1.576132, 4.729323], [0.000457, 0.001355, 6.306753], [1.575234, 1.576132, 7.884183], [0.000457, 0.001355, 9.4723], [1.566843, 1.567741, 11.042567], [0.000457, 3.138008, 0.004553], [1.575234, 4.726125, 1.579329], [0.000457, 3.150621, 3.153819], [1.575617, 4.727315, 4.730512], [0.000457, 3.152027, 6.306753], [1.575617, 4.727315, 7.882993], [0.000457, 3.150621, 9.459687], [1.575234, 4.726125, 11.034176], [0.000457, 6.303555, 0.004553], [1.575234, 7.880985, 1.579329], [0.000457, 6.303555, 3.155225], [1.575617, 7.879796, 4.730512], [0.000457, 6.303555, 6.306753], [1.575617, 7.879796, 7.882993], [0.000457, 6.303555, 9.458281], [1.575234, 7.880985, 11.034176], [0.000457, 9.469102, 0.004553], [1.566843, 11.039369, 1.570939], [0.000457, 9.456489, 3.153819], [1.575234, 11.030979, 4.729323], [0.000457, 9.455083, 6.306753], [1.575234, 11.030979, 7.884183], [0.000457, 9.456489, 9.459687], [1.566843, 11.039369, 11.042567], [3.13711, 0.001355, 0.004553], [4.725227, 1.576132, 1.579329], [3.149723, 0.001355, 3.153819], [4.726417, 1.576515, 4.730512], [3.151129, 0.001355, 6.306753], [4.726417, 1.576515, 7.882993], [3.149723, 0.001355, 9.459687], [4.725227, 1.576132, 11.034176], [3.149723, 3.150621, 0.004553], [4.726417, 4.727315, 1.579713], [3.148279, 3.149177, 3.152375], [4.726853, 4.727751, 4.730948], [3.150401, 3.151299, 6.306753], [4.726853, 4.727751, 7.882557], [3.148279, 3.149177, 9.461131], [4.726417, 4.727315, 11.033793], [3.151129, 6.303555, 0.004553], [4.726417, 7.879796, 1.579713], [3.150401, 6.303555, 3.154497], [4.726853, 7.87936, 4.730948], [3.151655, 6.303555, 6.306753], [4.726853, 7.87936, 7.882557], [3.150401, 6.303555, 9.459009], [4.726417, 7.879796, 11.033793], [3.149723, 9.456489, 0.004553], [4.725227, 11.030979, 1.579329], [3.148279, 9.457933, 3.152375], [4.726417, 11.030595, 4.730512], [3.150401, 9.455811, 6.306753], [4.726417, 11.030595, 7.882993], [3.148279, 9.457933, 9.461131], [4.725227, 11.030979, 11.034176], [6.302657, 0.001355, 0.004553], [7.880087, 1.576132, 1.579329], [6.302657, 0.001355, 3.155225], [7.878898, 1.576515, 4.730512], [6.302657, 0.001355, 6.306753], [7.878898, 1.576515, 7.882993], [6.302657, 0.001355, 9.458281], [7.880087, 1.576132, 11.034176], [6.302657, 3.152027, 0.004553], [7.878898, 4.727315, 1.579713], [6.302657, 3.151299, 3.154497], [7.878462, 4.727751, 4.730948], [6.302657, 3.152553, 6.306753], [7.878462, 4.727751, 7.882557], [6.302657, 3.151299, 9.459009], [7.878898, 4.727315, 11.033793], [6.302657, 6.303555, 0.004553], [7.878898, 7.879796, 1.579713], [6.302657, 6.303555, 3.155751], [7.878462, 7.87936, 4.730948], [6.302657, 6.303555, 6.306753], [7.878462, 7.87936, 7.882557], [6.302657, 6.303555, 9.457755], [7.878898, 7.879796, 11.033793], [6.302657, 9.455083, 0.004553], [7.880087, 11.030979, 1.579329], [6.302657, 9.455811, 3.154497], [7.878898, 11.030595, 4.730512], [6.302657, 9.454557, 6.306753], [7.878898, 11.030595, 7.882993], [6.302657, 9.455811, 9.459009], [7.880087, 11.030979, 11.034176], [9.468204, 0.001355, 0.004553], [11.038471, 1.567741, 1.570939], [9.455591, 0.001355, 3.153819], [11.030081, 1.576132, 4.729323], [9.454185, 0.001355, 6.306753], [11.030081, 1.576132, 7.884183], [9.455591, 0.001355, 9.459687], [11.038471, 1.567741, 11.042567], [9.455591, 3.150621, 0.004553], [11.030081, 4.726125, 1.579329], [9.457035, 3.149177, 3.152375], [11.029697, 4.727315, 4.730512], [9.454913, 3.151299, 6.306753], [11.029697, 4.727315, 7.882993], [9.457035, 3.149177, 9.461131], [11.030081, 4.726125, 11.034176], [9.454185, 6.303555, 0.004553], [11.030081, 7.880985, 1.579329], [9.454913, 6.303555, 3.154497], [11.029697, 7.879796, 4.730512], [9.453659, 6.303555, 6.306753], [11.029697, 7.879796, 7.882993], [9.454913, 6.303555, 9.459009], [11.030081, 7.880985, 11.034176], [9.455591, 9.456489, 0.004553], [11.038471, 11.039369, 1.570939], [9.457035, 9.457933, 3.152375], [11.030081, 11.030979, 4.729323], [9.454913, 9.455811, 6.306753], [11.030081, 11.030979, 7.884183], [9.457035, 9.457933, 9.461131], [11.038471, 11.039369, 11.042567]]}}, {"cell": "clean Σ3(111) tilt boundary", "k_mesh": [5, 5, 2], "energy_eV": -476871.49597638065, "stress_GPa": [[2.1327, -0.0106, -0.0031], [-0.0106, 2.119, -0.0477], [-0.0031, -0.0477, 0.9486]], "total_site_moment_bohr_magnetons": 0.0, "start_made_by": "relaxation in the learned potential PET-OMat", "start_angstrom": {"symbols": ["Mo", "Mo", "Mo", "Mo", "Mo", "Mo", "Mo", "Mo", "Mo", "Mo", "Mo", "Mo", "Mo", "Mo", "Mo", "Mo", "Mo", "Mo", "Mo", "Mo", "Mo", "Mo", "Mo", "Mo", "Mo", "Mo", "Mo", "Mo", "Mo", "Mo", "Mo", "Mo", "Mo", "Mo", "Mo", "Mo", "Mo", "Mo", "Mo", "Mo", "Mo", "Mo", "Mo", "Mo", "Mo", "Mo", "Mo", "Mo", "Mo", "Mo", "Mo", "Mo", "Mo", "Mo", "Mo", "Mo", "Mo", "Mo", "Mo", "Mo", "Mo", "Mo", "Mo", "Mo", "Mo", "Mo", "Mo", "Mo", "Mo", "Mo", "Mo", "Mo", "Mo", "Mo", "Mo", "Mo", "Mo", "Mo", "Mo", "Mo", "Mo", "Mo", "Mo", "Mo", "Mo", "Mo", "Mo", "Mo", "Mo", "Mo", "Mo", "Mo", "Mo", "Mo", "Mo", "Mo"], "cell": [[8.912657, 0.0, 0.0], [4.456328, 7.718587, 0.0], [-1.931076, 0.771859, 22.430559]], "positions": [[-0.902626, 1.562331, 17.290466], [1.399694, 2.72393, 18.512611], [3.628939, 4.012371, 19.229863], [-0.82497, 1.433999, 20.139424], [1.400977, 2.724007, 21.103054], [3.631038, 4.007791, 21.969558], [1.105023, 0.664023, 0.485486], [3.335085, 1.947806, 1.35199], [5.561031, 3.237814, 2.315621], [1.107122, 0.659443, 3.225182], [3.336367, 1.947883, 3.942433], [5.638687, 3.109482, 5.164578], [1.254547, 2.976905, 16.066221], [5.712955, 8.122096, 15.34456], [3.481143, 1.694458, 14.435229], [1.254851, 2.977047, 13.47698], [5.709964, 8.125701, 12.613772], [3.482292, 1.692371, 11.679407], [1.25377, 2.979443, 10.775637], [1.254262, 0.405406, 9.841272], [3.48121, 1.694767, 8.978065], [1.254918, 2.977355, 8.019815], [1.25127, 0.409011, 7.110484], [3.481514, 1.694908, 6.388823], [1.325538, 5.421625, 17.290466], [3.627858, 6.583223, 18.512611], [5.857103, 7.871664, 19.229863], [1.403195, 5.293293, 20.139424], [3.629141, 6.5833, 21.103054], [5.859202, 7.867084, 21.969558], [3.333187, 4.523316, 0.485486], [5.563249, 5.8071, 1.35199], [7.789195, 7.097108, 2.315621], [3.335286, 4.518736, 3.225182], [5.564531, 5.807177, 3.942433], [7.866851, 6.968776, 5.164578], [3.482712, 6.836199, 16.066221], [3.484791, 4.262803, 15.34456], [5.709307, 5.553752, 14.435229], [3.483015, 6.83634, 13.47698], [3.4818, 4.266408, 12.613772], [5.710456, 5.551664, 11.679407], [3.481934, 6.838736, 10.775637], [3.482426, 4.264699, 9.841272], [5.709375, 5.55406, 8.978065], [3.483082, 6.836649, 8.019815], [3.479435, 4.268304, 7.110484], [5.709678, 5.554202, 6.388823], [3.553702, 1.562331, 17.290466], [5.856023, 2.72393, 18.512611], [8.085267, 4.012371, 19.229863], [3.631359, 1.433999, 20.139424], [5.857305, 2.724007, 21.103054], [8.087367, 4.007791, 21.969558], [5.561351, 0.664023, 0.485486], [7.791413, 1.947806, 1.35199], [10.017359, 3.237814, 2.315621], [5.56345, 0.659443, 3.225182], [7.792695, 1.947883, 3.942433], [10.095016, 3.109482, 5.164578], [5.710876, 2.976905, 16.066221], [10.169283, 8.122096, 15.34456], [7.937472, 1.694458, 14.435229], [5.711179, 2.977047, 13.47698], [10.166292, 8.125701, 12.613772], [7.93862, 1.692371, 11.679407], [5.710098, 2.979443, 10.775637], [5.71059, 0.405406, 9.841272], [7.937539, 1.694767, 8.978065], [5.711246, 2.977355, 8.019815], [5.707599, 0.409011, 7.110484], [7.937842, 1.694908, 6.388823], [5.781867, 5.421625, 17.290466], [8.084187, 6.583223, 18.512611], [10.313432, 7.871664, 19.229863], [5.859523, 5.293293, 20.139424], [8.085469, 6.5833, 21.103054], [10.315531, 7.867084, 21.969558], [7.789516, 4.523316, 0.485486], [10.019577, 5.8071, 1.35199], [12.245523, 7.097108, 2.315621], [7.791615, 4.518736, 3.225182], [10.020859, 5.807177, 3.942433], [12.32318, 6.968776, 5.164578], [7.93904, 6.836199, 16.066221], [7.941119, 4.262803, 15.34456], [10.165636, 5.553752, 14.435229], [7.939343, 6.83634, 13.47698], [7.938128, 4.266408, 12.613772], [10.166784, 5.551664, 11.679407], [7.938262, 6.838736, 10.775637], [7.938754, 4.264699, 9.841272], [10.165703, 5.55406, 8.978065], [7.93941, 6.836649, 8.019815], [7.935763, 4.268304, 7.110484], [10.166006, 5.554202, 6.388823]]}, "relaxed_by_dft_angstrom": {"symbols": ["Mo", "Mo", "Mo", "Mo", "Mo", "Mo", "Mo", "Mo", "Mo", "Mo", "Mo", "Mo", "Mo", "Mo", "Mo", "Mo", "Mo", "Mo", "Mo", "Mo", "Mo", "Mo", "Mo", "Mo", "Mo", "Mo", "Mo", "Mo", "Mo", "Mo", "Mo", "Mo", "Mo", "Mo", "Mo", "Mo", "Mo", "Mo", "Mo", "Mo", "Mo", "Mo", "Mo", "Mo", "Mo", "Mo", "Mo", "Mo", "Mo", "Mo", "Mo", "Mo", "Mo", "Mo", "Mo", "Mo", "Mo", "Mo", "Mo", "Mo", "Mo", "Mo", "Mo", "Mo", "Mo", "Mo", "Mo", "Mo", "Mo", "Mo", "Mo", "Mo", "Mo", "Mo", "Mo", "Mo", "Mo", "Mo", "Mo", "Mo", "Mo", "Mo", "Mo", "Mo", "Mo", "Mo", "Mo", "Mo", "Mo", "Mo", "Mo", "Mo", "Mo", "Mo", "Mo", "Mo"], "cell": [[8.912657, 0.0, 0.0], [4.456328, 7.718587, 0.0], [-1.931076, 0.771859, 22.430559]], "positions": [[-0.900266, 1.562659, 17.299248], [1.403379, 2.722577, 18.505559], [3.626514, 4.017454, 19.21225], [-0.82319, 1.432791, 20.157596], [1.39836, 2.728034, 21.085466], [3.630454, 4.008203, 21.99138], [1.105607, 0.66361, 0.463664], [3.337702, 1.943779, 1.369579], [5.559251, 3.239023, 2.297448], [1.109548, 0.654359, 3.242795], [3.332682, 1.949237, 3.949485], [5.636327, 3.109155, 5.155797], [1.253321, 2.978602, 16.075356], [5.714002, 8.118224, 15.353528], [3.479322, 1.69687, 14.428457], [1.25583, 2.973703, 13.498294], [5.709014, 8.126909, 12.601157], [3.481327, 1.693572, 11.690782], [1.254734, 2.978241, 10.764262], [1.255211, 0.404198, 9.853887], [3.480231, 1.69811, 8.95675], [1.256739, 2.974943, 8.026587], [1.250223, 0.412883, 7.101516], [3.48274, 1.693211, 6.379689], [1.327898, 5.421952, 17.299248], [3.631543, 6.58187, 18.505559], [5.854678, 7.876748, 19.21225], [1.404974, 5.292084, 20.157596], [3.626524, 6.587328, 21.085466], [5.858618, 7.867497, 21.99138], [3.333771, 4.522904, 0.463664], [5.565866, 5.803073, 1.369579], [7.787415, 7.098316, 2.297448], [3.337712, 4.513653, 3.242795], [5.560846, 5.80853, 3.949485], [7.864491, 6.968448, 5.155797], [3.481485, 6.837896, 16.075356], [3.485838, 4.258931, 15.353528], [5.707486, 5.556164, 14.428457], [3.483994, 6.832996, 13.498294], [3.48085, 4.267615, 12.601157], [5.709491, 5.552866, 11.690782], [3.482898, 6.837535, 10.764262], [3.483375, 4.263492, 9.853887], [5.708395, 5.557404, 8.95675], [3.484903, 6.834237, 8.026587], [3.478387, 4.272176, 7.101516], [5.710904, 5.552505, 6.379689], [3.556062, 1.562659, 17.299248], [5.859707, 2.722577, 18.505559], [8.082842, 4.017454, 19.21225], [3.633139, 1.432791, 20.157596], [5.854688, 2.728034, 21.085466], [8.086783, 4.008203, 21.99138], [5.561936, 0.66361, 0.463664], [7.79403, 1.943779, 1.369579], [10.01558, 3.239023, 2.297448], [5.565876, 0.654359, 3.242795], [7.789011, 1.949237, 3.949485], [10.092656, 3.109155, 5.155797], [5.70965, 2.978602, 16.075356], [10.17033, 8.118224, 15.353528], [7.935651, 1.69687, 14.428457], [5.712159, 2.973703, 13.498294], [10.165342, 8.126909, 12.601157], [7.937656, 1.693572, 11.690782], [5.711063, 2.978241, 10.764262], [5.71154, 0.404198, 9.853887], [7.936559, 1.69811, 8.95675], [5.713068, 2.974943, 8.026587], [5.706552, 0.412883, 7.101516], [7.939069, 1.693211, 6.379689], [5.784226, 5.421952, 17.299248], [8.087871, 6.58187, 18.505559], [10.311006, 7.876748, 19.21225], [5.861303, 5.292084, 20.157596], [8.082852, 6.587328, 21.085466], [10.314947, 7.867497, 21.99138], [7.7901, 4.522904, 0.463664], [10.022194, 5.803073, 1.369579], [12.243744, 7.098316, 2.297448], [7.79404, 4.513653, 3.242795], [10.017175, 5.80853, 3.949485], [12.32082, 6.968448, 5.155797], [7.937814, 6.837896, 16.075356], [7.942166, 4.258931, 15.353528], [10.163815, 5.556164, 14.428457], [7.940323, 6.832996, 13.498294], [7.937178, 4.267615, 12.601157], [10.16582, 5.552866, 11.690782], [7.939227, 6.837535, 10.764262], [7.939704, 4.263492, 9.853887], [10.164723, 5.557404, 8.95675], [7.941232, 6.834237, 8.026587], [7.934716, 4.272176, 7.101516], [10.167233, 5.552505, 6.379689]]}}, {"cell": "Σ3(111) tilt boundary with one V", "site": "in place of one Mo, 0.1 Å from site 1, with like sites only 2.45 Å apart, 11 neighbours at 2.39–3.01 Å and the next at 3.95", "energy_from_the_grain_eV": -0.021, "dft_version": "0.2.0", "k_mesh": [5, 5, 2], "energy_eV": -474821.47501545557, "stress_GPa": [[2.5996, -0.0264, -0.014], [-0.0264, 2.5203, -0.0343], [-0.014, -0.0343, 1.7108]], "total_site_moment_bohr_magnetons": 0.0, "start_made_by": "relaxation in the learned potential PET-OMat", "start_angstrom": {"symbols": ["Mo", "Mo", "Mo", "Mo", "Mo", "Mo", "Mo", "Mo", "Mo", "Mo", "Mo", "Mo", "Mo", "Mo", "Mo", "Mo", "Mo", "Mo", "Mo", "Mo", "Mo", "Mo", "Mo", "Mo", "Mo", "Mo", "Mo", "Mo", "Mo", "Mo", "Mo", "Mo", "Mo", "Mo", "Mo", "Mo", "Mo", "Mo", "Mo", "Mo", "Mo", "Mo", "Mo", "Mo", "Mo", "Mo", "Mo", "Mo", "Mo", "Mo", "Mo", "Mo", "Mo", "Mo", "Mo", "Mo", "Mo", "Mo", "Mo", "Mo", "Mo", "Mo", "Mo", "Mo", "Mo", "Mo", "Mo", "Mo", "Mo", "Mo", "Mo", "Mo", "Mo", "Mo", "Mo", "Mo", "Mo", "Mo", "Mo", "Mo", "Mo", "Mo", "V", "Mo", "Mo", "Mo", "Mo", "Mo", "Mo", "Mo", "Mo", "Mo", "Mo", "Mo", "Mo", "Mo"], "cell": [[8.912657, 0.0, 0.0], [4.456328, 7.718587, 0.0], [-1.931076, 0.771859, 22.430559]], "positions": [[-0.898452, 1.56598, 17.307743], [1.410299, 2.731605, 18.515314], [3.633834, 4.025677, 19.225161], [-0.815662, 1.440868, 20.17168], [1.406198, 2.736244, 21.098876], [3.638633, 4.015992, 22.007766], [1.11423, 0.670629, 0.481714], [3.347164, 1.953176, 1.386132], [5.568335, 3.247016, 2.321326], [1.118896, 0.661037, 3.255361], [3.345477, 1.957692, 3.95967], [5.637417, 3.112549, 5.156888], [1.248999, 2.979642, 16.081313], [5.710154, 8.11911, 15.355715], [3.474679, 1.69715, 14.43045], [1.251199, 2.974986, 13.498928], [5.704239, 8.127012, 12.599719], [3.476247, 1.693658, 11.689349], [1.249752, 2.981636, 10.759155], [1.249745, 0.404783, 9.84917], [3.474826, 1.69985, 8.954656], [1.251084, 2.98265, 8.01581], [1.245538, 0.413038, 7.100075], [3.476948, 1.690091, 6.383181], [1.329407, 5.425522, 17.307692], [3.638575, 6.590765, 18.515366], [5.86269, 7.884788, 19.226608], [1.412445, 5.300412, 20.172976], [3.634002, 6.594934, 21.098922], [5.867624, 7.874657, 22.00911], [3.342896, 4.529498, 0.481815], [5.573463, 5.808707, 1.386074], [7.8061, 7.099481, 2.320612], [3.31952, 4.536214, 3.271321], [5.569612, 5.815044, 3.958957], [7.878599, 6.967284, 5.15435], [3.47714, 6.83893, 16.081144], [3.481715, 4.259804, 15.356819], [5.702897, 5.556349, 14.430488], [3.47863, 6.832829, 13.498829], [3.475685, 4.268065, 12.599221], [5.70458, 5.553136, 11.689004], [3.475166, 6.836039, 10.758959], [3.475592, 4.264892, 9.847161], [5.702738, 5.556701, 8.954198], [3.473851, 6.830365, 8.017906], [3.466554, 4.276983, 7.08468], [5.707046, 5.554999, 6.382743], [3.557605, 1.56591, 17.30691], [5.867095, 2.73155, 18.515583], [8.090323, 4.026469, 19.226525], [3.640725, 1.440685, 20.172518], [5.861835, 2.736322, 21.098832], [8.094639, 4.017191, 22.00871], [5.570368, 0.672753, 0.48211], [7.800539, 1.953192, 1.386037], [10.024279, 3.254277, 2.321187], [5.574708, 0.631304, 3.267131], [7.793442, 1.95874, 3.960072], [10.093042, 3.11712, 5.150008], [5.705063, 2.979585, 16.081714], [10.166246, 8.118973, 15.356505], [7.930902, 1.697245, 14.430544], [5.707505, 2.974133, 13.499699], [10.160639, 8.126533, 12.599519], [7.932947, 1.693679, 11.689596], [5.705912, 2.978402, 10.762207], [5.70654, 0.401967, 9.848639], [7.931389, 1.699183, 8.954806], [5.707043, 2.975769, 8.024593], [5.700955, 0.411553, 7.094245], [7.93331, 1.691203, 6.383268], [5.785979, 5.425662, 17.307274], [8.094976, 6.590692, 18.516579], [10.317788, 7.884809, 19.226489], [5.868795, 5.30042, 20.172834], [8.090157, 6.595414, 21.104322], [10.321739, 7.874828, 22.008914], [7.797447, 4.529538, 0.482257], [10.030267, 5.810611, 1.404592], [12.244309, 7.100484, 2.32098], [7.829934, 4.537489, 3.271672], [10.025625, 5.820101, 3.920356], [12.311848, 6.969242, 5.152259], [7.933424, 6.838964, 16.08223], [7.938277, 4.259792, 15.35686], [10.159224, 5.556395, 14.430438], [7.936629, 6.832841, 13.499281], [7.933053, 4.268008, 12.599445], [10.160975, 5.552895, 11.684283], [7.936538, 6.836231, 10.75935], [7.936926, 4.26459, 9.848085], [10.15916, 5.558039, 8.92467], [7.94055, 6.831075, 8.020237], [7.933964, 4.275597, 7.088645], [10.156279, 5.561262, 6.297787]]}, "relaxed_by_dft_angstrom": {"symbols": ["Mo", "Mo", "Mo", "Mo", "Mo", "Mo", "Mo", "Mo", "Mo", "Mo", "Mo", "Mo", "Mo", "Mo", "Mo", "Mo", "Mo", "Mo", "Mo", "Mo", "Mo", "Mo", "Mo", "Mo", "Mo", "Mo", "Mo", "Mo", "Mo", "Mo", "Mo", "Mo", "Mo", "Mo", "Mo", "Mo", "Mo", "Mo", "Mo", "Mo", "Mo", "Mo", "Mo", "Mo", "Mo", "Mo", "Mo", "Mo", "Mo", "Mo", "Mo", "Mo", "Mo", "Mo", "Mo", "Mo", "Mo", "Mo", "Mo", "Mo", "Mo", "Mo", "Mo", "Mo", "Mo", "Mo", "Mo", "Mo", "Mo", "Mo", "Mo", "Mo", "Mo", "Mo", "Mo", "Mo", "Mo", "Mo", "Mo", "Mo", "Mo", "Mo", "V", "Mo", "Mo", "Mo", "Mo", "Mo", "Mo", "Mo", "Mo", "Mo", "Mo", "Mo", "Mo", "Mo"], "cell": [[8.912657, 0.0, 0.0], [4.456328, 7.718587, 0.0], [-1.931076, 0.771859, 22.430559]], "positions": [[-0.898762, 1.567356, 17.308958], [1.407991, 2.735694, 18.51693], [3.631418, 4.028697, 19.230408], [-0.817963, 1.445072, 20.174172], [1.403272, 2.739046, 21.10165], [3.636152, 4.019843, 22.014114], [1.111415, 0.674407, 0.484201], [3.341136, 1.956702, 1.391051], [5.564723, 3.250974, 2.321408], [1.114468, 0.665747, 3.267634], [3.340298, 1.963993, 3.966769], [5.636495, 3.114254, 5.144666], [1.251207, 2.974848, 16.080691], [5.711485, 8.115763, 15.355868], [3.476027, 1.693811, 14.428065], [1.253258, 2.972793, 13.499043], [5.70555, 8.124678, 12.595875], [3.4779, 1.690576, 11.689], [1.251402, 2.981074, 10.756585], [1.251939, 0.402349, 9.847453], [3.475471, 1.696816, 8.953034], [1.254787, 2.981314, 8.012897], [1.248949, 0.408055, 7.095916], [3.482799, 1.67902, 6.385544], [1.329339, 5.426813, 17.306747], [3.636175, 6.594923, 18.516606], [5.85979, 7.888016, 19.230753], [1.40989, 5.304709, 20.174437], [3.631963, 6.598593, 21.101728], [5.863627, 7.879748, 22.009943], [3.341327, 4.533821, 0.481119], [5.569958, 5.815095, 1.390981], [7.803316, 7.104417, 2.325193], [3.315364, 4.543194, 3.276533], [5.565775, 5.820655, 3.966598], [7.885338, 6.962983, 5.157208], [3.479218, 6.83362, 16.080221], [3.483613, 4.25629, 15.357258], [5.704445, 5.55332, 14.427985], [3.480523, 6.830166, 13.499087], [3.477583, 4.265179, 12.597678], [5.706526, 5.550881, 11.688749], [3.475532, 6.833002, 10.756421], [3.477619, 4.261505, 9.847326], [5.70498, 5.554904, 8.952352], [3.475488, 6.824456, 8.017872], [3.474925, 4.26866, 7.076503], [5.71361, 5.550451, 6.387364], [3.557411, 1.567755, 17.30773], [5.863462, 2.735846, 18.517187], [8.087722, 4.029764, 19.229193], [3.638362, 1.444925, 20.174507], [5.860865, 2.73887, 21.10177], [8.092506, 4.018808, 22.009563], [5.567405, 0.67815, 0.481021], [7.800492, 1.955842, 1.39044], [10.020642, 3.256969, 2.323602], [5.568662, 0.637687, 3.268998], [7.789951, 1.964518, 3.965819], [10.093097, 3.122963, 5.15073], [5.708116, 2.974373, 16.08083], [10.16808, 8.115574, 15.35601], [7.933319, 1.69351, 14.428233], [5.709062, 2.972131, 13.49962], [10.162113, 8.124673, 12.598286], [7.934923, 1.690725, 11.689385], [5.707432, 2.976375, 10.760028], [5.709012, 0.399486, 9.84895], [7.935915, 1.696021, 8.953812], [5.709716, 2.971959, 8.025902], [5.705713, 0.409477, 7.094776], [7.937125, 1.683336, 6.38435], [5.785467, 5.426652, 17.307804], [8.091605, 6.595511, 18.518585], [10.315626, 7.887805, 19.229848], [5.866846, 5.30466, 20.174643], [8.088405, 6.598715, 21.103591], [10.321183, 7.879615, 22.009792], [7.793327, 4.533688, 0.481016], [10.027305, 5.814016, 1.399576], [12.24016, 7.105604, 2.3251], [7.823563, 4.544482, 3.273075], [10.021523, 5.820649, 3.897819], [12.30947, 6.966756, 5.15562], [7.935688, 6.834056, 16.081573], [7.939939, 4.256291, 15.356619], [10.160911, 5.553083, 14.427769], [7.937926, 6.830551, 13.499594], [7.933766, 4.265109, 12.597963], [10.162387, 5.550542, 11.683741], [7.939576, 6.833198, 10.756456], [7.939236, 4.260953, 9.847937], [10.162399, 5.554034, 8.916715], [7.94643, 6.824701, 8.020579], [7.934495, 4.26788, 7.084485], [10.161549, 5.56062, 6.271667]]}}, {"cell": "Σ3(111) tilt boundary with one V", "site": "in place of one Mo, 0.0 Å from site 5, with like sites only 2.75 Å apart, 14 neighbours at 2.71–3.15 Å and the next at 4.32", "energy_from_the_grain_eV": 0.106, "dft_version": "0.2.0", "k_mesh": [5, 5, 2], "energy_eV": -474821.3538630857, "stress_GPa": [[2.5469, -0.0087, -0.0002], [-0.0087, 2.5317, -0.0633], [-0.0002, -0.0633, 1.2751]], "total_site_moment_bohr_magnetons": 0.0, "start_made_by": "relaxation in the learned potential PET-OMat", "start_angstrom": {"symbols": ["Mo", "Mo", "Mo", "Mo", "Mo", "Mo", "Mo", "Mo", "Mo", "Mo", "Mo", "Mo", "Mo", "Mo", "Mo", "Mo", "Mo", "Mo", "Mo", "Mo", "Mo", "Mo", "Mo", "Mo", "Mo", "Mo", "Mo", "Mo", "Mo", "Mo", "Mo", "Mo", "Mo", "Mo", "Mo", "Mo", "Mo", "Mo", "Mo", "Mo", "Mo", "Mo", "Mo", "Mo", "Mo", "Mo", "Mo", "Mo", "Mo", "Mo", "Mo", "Mo", "Mo", "Mo", "Mo", "Mo", "Mo", "Mo", "Mo", "Mo", "Mo", "Mo", "Mo", "Mo", "Mo", "Mo", "Mo", "Mo", "Mo", "Mo", "Mo", "Mo", "Mo", "Mo", "Mo", "Mo", "Mo", "Mo", "Mo", "Mo", "Mo", "Mo", "Mo", "Mo", "Mo", "Mo", "Mo", "Mo", "Mo", "Mo", "Mo", "V", "Mo", "Mo", "Mo", "Mo"], "cell": [[8.912657, 0.0, 0.0], [4.456328, 7.718587, 0.0], [-1.931076, 0.771859, 22.430559]], "positions": [[-0.899038, 1.566213, 17.299665], [1.408948, 2.729871, 18.5078], [3.631936, 4.024304, 19.215702], [-0.817768, 1.439254, 20.161921], [1.403439, 2.734569, 21.089579], [3.636021, 4.014305, 21.996703], [1.111185, 0.669628, 0.469619], [3.342842, 1.950114, 1.376613], [5.564755, 3.245067, 2.305242], [1.11536, 0.660569, 3.250597], [3.337902, 1.955936, 3.958738], [5.638396, 3.112713, 5.165536], [1.249388, 2.980828, 16.07621], [5.711589, 8.120074, 15.353186], [3.47635, 1.698143, 14.428948], [1.253324, 2.974898, 13.497066], [5.706094, 8.12787, 12.600718], [3.478435, 1.695051, 11.689518], [1.24213, 2.985245, 10.762983], [1.252113, 0.405972, 9.859815], [3.477302, 1.700008, 8.963481], [1.242937, 2.983603, 8.044346], [1.247497, 0.415543, 7.113586], [3.479045, 1.696583, 6.390881], [1.328898, 5.425283, 17.300114], [3.636934, 6.588902, 18.507631], [5.860075, 7.883605, 19.215608], [1.410373, 5.29872, 20.162159], [3.631637, 6.593914, 21.089569], [5.864136, 7.873631, 21.996651], [3.339242, 4.528866, 0.469646], [5.57087, 5.809424, 1.376172], [7.792913, 7.104619, 2.305169], [3.343344, 4.519894, 3.250667], [5.566967, 5.814727, 3.958444], [7.866006, 6.971706, 5.165107], [3.478506, 6.840098, 16.075886], [3.483215, 4.260677, 15.353562], [5.705327, 5.556838, 14.428039], [3.481199, 6.834427, 13.495351], [3.478132, 4.269017, 12.600697], [5.714636, 5.549829, 11.687198], [3.479985, 6.839, 10.764935], [3.480386, 4.265336, 9.859817], [5.719793, 5.551159, 8.967369], [3.481891, 6.836357, 8.041506], [3.47577, 4.274694, 7.113463], [5.706804, 5.556084, 6.39009], [3.557509, 1.565917, 17.300219], [5.86488, 2.729785, 18.507986], [8.088361, 4.024299, 19.215329], [3.638654, 1.43921, 20.162277], [5.859818, 2.734569, 21.089621], [8.092359, 4.014305, 21.996619], [5.567376, 0.669641, 0.469672], [7.799169, 1.949924, 1.37621], [10.020992, 3.245171, 2.305289], [5.571276, 0.660795, 3.250789], [7.79477, 1.955881, 3.958304], [10.092906, 3.113145, 5.165372], [5.707298, 2.980823, 16.076232], [10.167685, 8.11998, 15.353139], [7.932655, 1.698653, 14.428033], [5.709005, 2.974886, 13.497022], [10.162784, 8.128067, 12.600674], [7.934964, 1.70397, 11.687565], [5.718337, 2.985234, 10.762957], [5.708988, 0.406126, 9.859833], [7.933778, 1.716787, 8.967717], [5.720041, 2.983445, 8.044127], [5.703695, 0.415669, 7.113449], [7.935402, 1.695698, 6.389426], [5.786087, 5.425087, 17.299957], [8.093359, 6.589263, 18.508133], [10.31664, 7.883617, 19.215663], [5.866688, 5.298664, 20.162021], [8.087899, 6.593848, 21.089681], [10.320423, 7.873559, 21.996561], [7.7956, 4.529043, 0.469426], [10.027475, 5.809494, 1.376283], [12.249244, 7.104482, 2.305666], [7.799545, 4.52013, 3.249194], [10.022222, 5.814805, 3.95839], [12.322739, 6.97142, 5.165834], [7.934707, 6.839145, 16.076281], [7.93961, 4.260798, 15.348384], [10.160464, 5.55694, 14.428191], [7.937706, 6.834971, 13.497134], [7.934803, 4.26859, 12.585933], [10.155238, 5.549806, 11.687398], [7.936433, 6.827335, 10.762877], [7.937084, 4.265523, 9.867419], [10.147903, 5.551072, 8.967357], [7.938009, 6.824573, 8.043946], [7.932755, 4.273758, 7.128389], [10.164654, 5.55612, 6.389616]]}, "relaxed_by_dft_angstrom": {"symbols": ["Mo", "Mo", "Mo", "Mo", "Mo", "Mo", "Mo", "Mo", "Mo", "Mo", "Mo", "Mo", "Mo", "Mo", "Mo", "Mo", "Mo", "Mo", "Mo", "Mo", "Mo", "Mo", "Mo", "Mo", "Mo", "Mo", "Mo", "Mo", "Mo", "Mo", "Mo", "Mo", "Mo", "Mo", "Mo", "Mo", "Mo", "Mo", "Mo", "Mo", "Mo", "Mo", "Mo", "Mo", "Mo", "Mo", "Mo", "Mo", "Mo", "Mo", "Mo", "Mo", "Mo", "Mo", "Mo", "Mo", "Mo", "Mo", "Mo", "Mo", "Mo", "Mo", "Mo", "Mo", "Mo", "Mo", "Mo", "Mo", "Mo", "Mo", "Mo", "Mo", "Mo", "Mo", "Mo", "Mo", "Mo", "Mo", "Mo", "Mo", "Mo", "Mo", "Mo", "Mo", "Mo", "Mo", "Mo", "Mo", "Mo", "Mo", "Mo", "V", "Mo", "Mo", "Mo", "Mo"], "cell": [[8.912657, 0.0, 0.0], [4.456328, 7.718587, 0.0], [-1.931076, 0.771859, 22.430559]], "positions": [[-0.899453, 1.566732, 17.298563], [1.407719, 2.730323, 18.509422], [3.631169, 4.024651, 19.214725], [-0.81833, 1.440191, 20.161551], [1.403089, 2.735091, 21.089213], [3.635657, 4.015162, 21.997179], [1.110495, 0.670815, 0.469252], [3.34255, 1.950392, 1.376455], [5.564424, 3.246029, 2.304793], [1.113821, 0.660871, 3.251735], [3.337492, 1.955967, 3.956398], [5.637027, 3.112166, 5.166552], [1.249743, 2.97916, 16.077057], [5.712324, 8.119199, 15.352221], [3.477095, 1.697135, 14.425579], [1.253522, 2.97507, 13.496327], [5.705627, 8.126921, 12.599927], [3.478789, 1.695003, 11.689048], [1.243497, 2.984653, 10.765165], [1.252083, 0.405948, 9.859494], [3.477857, 1.699894, 8.963358], [1.24331, 2.983689, 8.046668], [1.249649, 0.414695, 7.112173], [3.480622, 1.695325, 6.388849], [1.329001, 5.426857, 17.298232], [3.635292, 6.590158, 18.508626], [5.859182, 7.883516, 19.214839], [1.409792, 5.29938, 20.161361], [3.631237, 6.594348, 21.089806], [5.863825, 7.874267, 21.997172], [3.338739, 4.530224, 0.469391], [5.570836, 5.809823, 1.377147], [7.792356, 7.105039, 2.304903], [3.34226, 4.520817, 3.251672], [5.566697, 5.814375, 3.959188], [7.866333, 6.974235, 5.166611], [3.479985, 6.837264, 16.076052], [3.483927, 4.25926, 15.352563], [5.706441, 5.555737, 14.425178], [3.481656, 6.834484, 13.497315], [3.478488, 4.269281, 12.600011], [5.713856, 5.550107, 11.6856], [3.480229, 6.838977, 10.76715], [3.48066, 4.265593, 9.859396], [5.719167, 5.551226, 8.969958], [3.482585, 6.835572, 8.040586], [3.476748, 4.273223, 7.11195], [5.709659, 5.554098, 6.391367], [3.557207, 1.567042, 17.298083], [5.863621, 2.730192, 18.509247], [8.087269, 4.024548, 19.214084], [3.638088, 1.440039, 20.161293], [5.859434, 2.735146, 21.089886], [8.091871, 4.015179, 21.9972], [5.566742, 0.670893, 0.469327], [7.798803, 1.9507, 1.377022], [10.020164, 3.246115, 2.304505], [5.570581, 0.660898, 3.251809], [7.794354, 1.956153, 3.959182], [10.0948, 3.112735, 5.166468], [5.709397, 2.97906, 16.076672], [10.168311, 8.119116, 15.351983], [7.933478, 1.697892, 14.425357], [5.710056, 2.975006, 13.495882], [10.163988, 8.12687, 12.599996], [7.935099, 1.704176, 11.685091], [5.716917, 2.984439, 10.764732], [5.709503, 0.405732, 9.859495], [7.934404, 1.715421, 8.970144], [5.720806, 2.983814, 8.046232], [5.703388, 0.41495, 7.112593], [7.936695, 1.695831, 6.391407], [5.784929, 5.426767, 17.297513], [8.09203, 6.589929, 18.509261], [10.315526, 7.883673, 19.215361], [5.866255, 5.299278, 20.16129], [8.087523, 6.594181, 21.09], [10.320023, 7.874412, 21.998022], [7.79482, 4.530115, 0.469879], [10.02678, 5.809826, 1.37725], [12.248839, 7.105072, 2.30552], [7.798495, 4.520517, 3.252698], [10.022062, 5.814324, 3.959098], [12.322376, 6.972437, 5.16909], [7.936042, 6.836415, 16.076598], [7.94, 4.260196, 15.349385], [10.160674, 5.555827, 14.425438], [7.938102, 6.834236, 13.495491], [7.935074, 4.26781, 12.582528], [10.155838, 5.549833, 11.685434], [7.93667, 6.829295, 10.764439], [7.935927, 4.266904, 9.869152], [10.149202, 5.550979, 8.970055], [7.93824, 6.824233, 8.045645], [7.933953, 4.271629, 7.124827], [10.164125, 5.554412, 6.391458]]}}, {"cell": "Σ3(111) tilt boundary with one V", "site": "in place of one Mo, 0.0 Å from site 4, 14 neighbours at 2.70–3.13 Å and the next at 4.45", "energy_from_the_grain_eV": 0.151, "dft_version": "0.2.0", "k_mesh": [5, 5, 2], "energy_eV": -474821.309016453, "stress_GPa": [[2.5174, -0.0102, 0.0015], [-0.0102, 2.4986, -0.0664], [0.0015, -0.0664, 1.2791]], "total_site_moment_bohr_magnetons": 0.0, "start_made_by": "relaxation in the learned potential PET-OMat", "start_angstrom": {"symbols": ["Mo", "Mo", "Mo", "Mo", "Mo", "Mo", "Mo", "Mo", "Mo", "Mo", "Mo", "Mo", "Mo", "Mo", "Mo", "Mo", "Mo", "Mo", "Mo", "Mo", "Mo", "Mo", "Mo", "Mo", "Mo", "Mo", "Mo", "Mo", "Mo", "Mo", "Mo", "Mo", "Mo", "Mo", "Mo", "Mo", "Mo", "Mo", "Mo", "Mo", "Mo", "Mo", "Mo", "Mo", "Mo", "V", "Mo", "Mo", "Mo", "Mo", "Mo", "Mo", "Mo", "Mo", "Mo", "Mo", "Mo", "Mo", "Mo", "Mo", "Mo", "Mo", "Mo", "Mo", "Mo", "Mo", "Mo", "Mo", "Mo", "Mo", "Mo", "Mo", "Mo", "Mo", "Mo", "Mo", "Mo", "Mo", "Mo", "Mo", "Mo", "Mo", "Mo", "Mo", "Mo", "Mo", "Mo", "Mo", "Mo", "Mo", "Mo", "Mo", "Mo", "Mo", "Mo", "Mo"], "cell": [[8.912657, 0.0, 0.0], [4.456328, 7.718587, 0.0], [-1.931076, 0.771859, 22.430559]], "positions": [[-0.898771, 1.565539, 17.302112], [1.409167, 2.730533, 18.509959], [3.632297, 4.024705, 19.217924], [-0.817281, 1.439722, 20.164516], [1.404026, 2.735122, 21.092606], [3.636249, 4.0148, 21.999121], [1.110583, 0.669861, 0.472378], [3.343347, 1.951033, 1.380536], [5.563208, 3.24488, 2.305972], [1.113829, 0.661048, 3.255632], [3.338662, 1.955556, 3.965], [5.637951, 3.11651, 5.161554], [1.250168, 2.979741, 16.077902], [5.710515, 8.119054, 15.352892], [3.475997, 1.697502, 14.429303], [1.252571, 2.974516, 13.498698], [5.705361, 8.126952, 12.60041], [3.478096, 1.694334, 11.689234], [1.251178, 2.979085, 10.763909], [1.244941, 0.401214, 9.85199], [3.476732, 1.69937, 8.963021], [1.251676, 2.977874, 8.028837], [1.237207, 0.408165, 7.11688], [3.478761, 1.696448, 6.395423], [1.329696, 5.425242, 17.302694], [3.637243, 6.589617, 18.509049], [5.860667, 7.884299, 19.217689], [1.411002, 5.299404, 20.164766], [3.632147, 6.594585, 21.091474], [5.864717, 7.87464, 21.999059], [3.339767, 4.530658, 0.472572], [5.5712, 5.81003, 1.378622], [7.793432, 7.107591, 2.305429], [3.343654, 4.52196, 3.258001], [5.57212, 5.813949, 3.957386], [7.864194, 6.969517, 5.161868], [3.478234, 6.83946, 16.076649], [3.482935, 4.261014, 15.353032], [5.704319, 5.556686, 14.429225], [3.480878, 6.833825, 13.492365], [3.477758, 4.268873, 12.600553], [5.70833, 5.552313, 11.689432], [3.479859, 6.838088, 10.749653], [3.480061, 4.272959, 9.852067], [5.694504, 5.564556, 8.953493], [3.480808, 6.838433, 8.046773], [3.475581, 4.287237, 7.118439], [5.688815, 5.565543, 6.389785], [3.557606, 1.566007, 17.301809], [5.865776, 2.730431, 18.509885], [8.089073, 4.024696, 19.217988], [3.639232, 1.439755, 20.164597], [5.860282, 2.735226, 21.091688], [8.093183, 4.014854, 21.999063], [5.569077, 0.66984, 0.472585], [7.799798, 1.950883, 1.378554], [10.023915, 3.244736, 2.305875], [5.573766, 0.66108, 3.255388], [7.79533, 1.962415, 3.960224], [10.093539, 3.114582, 5.161147], [5.705903, 2.979704, 16.077786], [10.168074, 8.118978, 15.352779], [7.932293, 1.697746, 14.429071], [5.70913, 2.974552, 13.498585], [10.162898, 8.126989, 12.600291], [7.934552, 1.696449, 11.689952], [5.708416, 2.97898, 10.763841], [5.714932, 0.401412, 9.851866], [7.933444, 1.686638, 8.95478], [5.710718, 2.978137, 8.029168], [5.712829, 0.409056, 7.116634], [7.934246, 1.675662, 6.389159], [5.785615, 5.425134, 17.302735], [8.093952, 6.589366, 18.509856], [10.317008, 7.884185, 19.218183], [5.867057, 5.299376, 20.164174], [8.0884, 6.594535, 21.091647], [10.320891, 7.874224, 21.999871], [7.796124, 4.529724, 0.47065], [10.028159, 5.80991, 1.378705], [12.249856, 7.104914, 2.314504], [7.799918, 4.520763, 3.249145], [10.017856, 5.813578, 3.958165], [12.324212, 6.968134, 5.183257], [7.934365, 6.839769, 16.077828], [7.939393, 4.260112, 15.354433], [10.160452, 5.556653, 14.429266], [7.937308, 6.833685, 13.498584], [7.93434, 4.268105, 12.599979], [10.160773, 5.552381, 11.689627], [7.936066, 6.837351, 10.763578], [7.93664, 4.264302, 9.84607], [10.172667, 5.564502, 8.953934], [7.937016, 6.833253, 8.02909], [7.931868, 4.274135, 7.100067], [10.180884, 5.56624, 6.388943]]}, "relaxed_by_dft_angstrom": {"symbols": ["Mo", "Mo", "Mo", "Mo", "Mo", "Mo", "Mo", "Mo", "Mo", "Mo", "Mo", "Mo", "Mo", "Mo", "Mo", "Mo", "Mo", "Mo", "Mo", "Mo", "Mo", "Mo", "Mo", "Mo", "Mo", "Mo", "Mo", "Mo", "Mo", "Mo", "Mo", "Mo", "Mo", "Mo", "Mo", "Mo", "Mo", "Mo", "Mo", "Mo", "Mo", "Mo", "Mo", "Mo", "Mo", "V", "Mo", "Mo", "Mo", "Mo", "Mo", "Mo", "Mo", "Mo", "Mo", "Mo", "Mo", "Mo", "Mo", "Mo", "Mo", "Mo", "Mo", "Mo", "Mo", "Mo", "Mo", "Mo", "Mo", "Mo", "Mo", "Mo", "Mo", "Mo", "Mo", "Mo", "Mo", "Mo", "Mo", "Mo", "Mo", "Mo", "Mo", "Mo", "Mo", "Mo", "Mo", "Mo", "Mo", "Mo", "Mo", "Mo", "Mo", "Mo", "Mo", "Mo"], "cell": [[8.912657, 0.0, 0.0], [4.456328, 7.718587, 0.0], [-1.931076, 0.771859, 22.430559]], "positions": [[-0.899258, 1.566745, 17.30106], [1.407376, 2.731783, 18.511259], [3.630934, 4.025192, 19.216814], [-0.818217, 1.441031, 20.16364], [1.403388, 2.735857, 21.092648], [3.635388, 4.015659, 21.99936], [1.108686, 0.670977, 0.471726], [3.342709, 1.951937, 1.382677], [5.561274, 3.245006, 2.304722], [1.110479, 0.65983, 3.256149], [3.337646, 1.956213, 3.967999], [5.636848, 3.116293, 5.159582], [1.251586, 2.977412, 16.078548], [5.711532, 8.117549, 15.352965], [3.476948, 1.696267, 14.426873], [1.25358, 2.973983, 13.497992], [5.706057, 8.126764, 12.599112], [3.478471, 1.694445, 11.691244], [1.251416, 2.979127, 10.762846], [1.245665, 0.401952, 9.850768], [3.477617, 1.698825, 8.964208], [1.25027, 2.978424, 8.02709], [1.239792, 0.405205, 7.120735], [3.480108, 1.695475, 6.394602], [1.329235, 5.42657, 17.301364], [3.635413, 6.591103, 18.509862], [5.859531, 7.885143, 19.216626], [1.410237, 5.300604, 20.163797], [3.631814, 6.595013, 21.091179], [5.864218, 7.876259, 21.999158], [3.338867, 4.533059, 0.471976], [5.570201, 5.810998, 1.378417], [7.792557, 7.110244, 2.303303], [3.342405, 4.525979, 3.258209], [5.576695, 5.811639, 3.95639], [7.863902, 6.973675, 5.157828], [3.479941, 6.836474, 16.076577], [3.484092, 4.259434, 15.352688], [5.705242, 5.555568, 14.426806], [3.481503, 6.833766, 13.493307], [3.478144, 4.267599, 12.599404], [5.707963, 5.552447, 11.69055], [3.48006, 6.838055, 10.750569], [3.479981, 4.27296, 9.850868], [5.695563, 5.564169, 8.957938], [3.480121, 6.838581, 8.052824], [3.477659, 4.286369, 7.123115], [5.683823, 5.566715, 6.392726], [3.55721, 1.567298, 17.299905], [5.864208, 2.731406, 18.510796], [8.087982, 4.025308, 19.21683], [3.638476, 1.441229, 20.16339], [5.85985, 2.736136, 21.091153], [8.092695, 4.015834, 21.999528], [5.569067, 0.670961, 0.471718], [7.798957, 1.950656, 1.379071], [10.023968, 3.24491, 2.304872], [5.573451, 0.660666, 3.256253], [7.794435, 1.965234, 3.960219], [10.093328, 3.115318, 5.159479], [5.707813, 2.977556, 16.078134], [10.169095, 8.117621, 15.353268], [7.933314, 1.695997, 14.427105], [5.70982, 2.973884, 13.498132], [10.163256, 8.126517, 12.599168], [7.934997, 1.695667, 11.690026], [5.708856, 2.979192, 10.762775], [5.71456, 0.401841, 9.851011], [7.934158, 1.687111, 8.957953], [5.71336, 2.978489, 8.028484], [5.712268, 0.407183, 7.119802], [7.935837, 1.667355, 6.390516], [5.785534, 5.426254, 17.302017], [8.092529, 6.590994, 18.510698], [10.315738, 7.884804, 19.217499], [5.866259, 5.300677, 20.163374], [8.087773, 6.595021, 21.091109], [10.320378, 7.875203, 21.999884], [7.795375, 4.530789, 0.470859], [10.027806, 5.811003, 1.378844], [12.248616, 7.105632, 2.314838], [7.79806, 4.521344, 3.242229], [10.011952, 5.811797, 3.957237], [12.326883, 6.96395, 5.200817], [7.935804, 6.836665, 16.077877], [7.940421, 4.258694, 15.353498], [10.161455, 5.55563, 14.427183], [7.93812, 6.833763, 13.498049], [7.934674, 4.26739, 12.597092], [10.161859, 5.55239, 11.690358], [7.936411, 6.837317, 10.762694], [7.936764, 4.264771, 9.84773], [10.172465, 5.563972, 8.957868], [7.938131, 6.83066, 8.028294], [7.933618, 4.272517, 7.090976], [10.190174, 5.568198, 6.390177]]}}, {"cell": "clean Σ5(310) tilt boundary", "k_mesh": [4, 3, 2], "energy_eV": -536478.7036538422, "stress_GPa": [[3.341, 0.0, -0.0], [0.0, 1.9473, -0.0], [-0.0, -0.0, 0.4191]], "total_site_moment_bohr_magnetons": 0.0, "start_made_by": "relaxation in the learned potential PET-OMat", "start_angstrom": {"symbols": ["Mo", "Mo", "Mo", "Mo", "Mo", "Mo", "Mo", "Mo", "Mo", "Mo", "Mo", "Mo", "Mo", "Mo", "Mo", "Mo", "Mo", "Mo", "Mo", "Mo", "Mo", "Mo", "Mo", "Mo", "Mo", "Mo", "Mo", "Mo", "Mo", "Mo", "Mo", "Mo", "Mo", "Mo", "Mo", "Mo", "Mo", "Mo", "Mo", "Mo", "Mo", "Mo", "Mo", "Mo", "Mo", "Mo", "Mo", "Mo", "Mo", "Mo", "Mo", "Mo", "Mo", "Mo", "Mo", "Mo", "Mo", "Mo", "Mo", "Mo", "Mo", "Mo", "Mo", "Mo", "Mo", "Mo", "Mo", "Mo", "Mo", "Mo", "Mo", "Mo", "Mo", "Mo", "Mo", "Mo", "Mo", "Mo", "Mo", "Mo", "Mo", "Mo", "Mo", "Mo", "Mo", "Mo", "Mo", "Mo", "Mo", "Mo", "Mo", "Mo", "Mo", "Mo", "Mo", "Mo", "Mo", "Mo", "Mo", "Mo", "Mo", "Mo", "Mo", "Mo", "Mo", "Mo", "Mo", "Mo"], "cell": [[9.4533, 0.0, 0.0], [0.0, 9.964653, 0.0], [0.0, 0.0, 18.447028]], "positions": [[1.595761, 3.231498, 14.533209], [3.253524, 1.236072, 15.439747], [3.229547, 4.246029, 16.446156], [1.664673, 2.236497, 17.459469], [0.089123, 0.262707, 18.42249], [3.229547, 3.235501, 0.988775], [1.677974, 1.263132, 1.995184], [1.595761, 4.250032, 2.901722], [3.5426, 2.213315, 4.105708], [1.96705, 0.285889, 13.329222], [2.338338, 3.231498, 12.125236], [0.680576, 1.236072, 11.218698], [3.855652, 4.246029, 10.212289], [2.269427, 2.236497, 9.198976], [0.693877, 0.262707, 8.235955], [3.855652, 3.235501, 7.222642], [2.256126, 1.263132, 6.216233], [2.338338, 4.250032, 5.309695], [3.171311, 8.213825, 14.533209], [4.829074, 6.218399, 15.439747], [4.805097, 9.228356, 16.446156], [3.240223, 7.218823, 17.459469], [1.664673, 5.245033, 18.42249], [4.805097, 8.217828, 0.988775], [3.253524, 6.245458, 1.995184], [3.171311, 9.232358, 2.901722], [5.11815, 7.195641, 4.105708], [3.5426, 5.268216, 13.329222], [3.913888, 8.213825, 12.125236], [2.256126, 6.218399, 11.218698], [5.431202, 9.228356, 10.212289], [3.844977, 7.218823, 9.198976], [2.269427, 5.245033, 8.235955], [5.431202, 8.217828, 7.222642], [3.831676, 6.245458, 6.216233], [3.913888, 9.232358, 5.309695], [4.746861, 3.231498, 14.533209], [6.404624, 1.236072, 15.439747], [6.380647, 4.246029, 16.446156], [4.815773, 2.236497, 17.459469], [3.240223, 0.262707, 18.42249], [6.380647, 3.235501, 0.988775], [4.829074, 1.263132, 1.995184], [4.746861, 4.250032, 2.901722], [6.6937, 2.213315, 4.105708], [5.11815, 0.285889, 13.329222], [5.489438, 3.231498, 12.125236], [3.831676, 1.236072, 11.218698], [7.006752, 4.246029, 10.212289], [5.420527, 2.236497, 9.198976], [3.844977, 0.262707, 8.235955], [7.006752, 3.235501, 7.222642], [5.407226, 1.263132, 6.216233], [5.489438, 4.250032, 5.309695], [6.322411, 8.213825, 14.533209], [7.980174, 6.218399, 15.439747], [7.956197, 9.228356, 16.446156], [6.391323, 7.218823, 17.459469], [4.815773, 5.245033, 18.42249], [7.956197, 8.217828, 0.988775], [6.404624, 6.245458, 1.995184], [6.322411, 9.232358, 2.901722], [8.26925, 7.195641, 4.105708], [6.6937, 5.268216, 13.329222], [7.064988, 8.213825, 12.125236], [5.407226, 6.218399, 11.218698], [8.582302, 9.228356, 10.212289], [6.996077, 7.218823, 9.198976], [5.420527, 5.245033, 8.235955], [8.582302, 8.217828, 7.222642], [6.982776, 6.245458, 6.216233], [7.064988, 9.232358, 5.309695], [7.897961, 3.231498, 14.533209], [0.102424, 1.236072, 15.439747], [0.078447, 4.246029, 16.446156], [7.966873, 2.236497, 17.459469], [6.391323, 0.262707, 18.42249], [0.078447, 3.235501, 0.988775], [7.980174, 1.263132, 1.995184], [7.897961, 4.250032, 2.901722], [0.3915, 2.213315, 4.105708], [8.26925, 0.285889, 13.329222], [8.640538, 3.231498, 12.125236], [6.982776, 1.236072, 11.218698], [0.704552, 4.246029, 10.212289], [8.571627, 2.236497, 9.198976], [6.996077, 0.262707, 8.235955], [0.704552, 3.235501, 7.222642], [8.558326, 1.263132, 6.216233], [8.640538, 4.250032, 5.309695], [0.020211, 8.213825, 14.533209], [1.677974, 6.218399, 15.439747], [1.653997, 9.228356, 16.446156], [0.089123, 7.218823, 17.459469], [7.966873, 5.245033, 18.42249], [1.653997, 8.217828, 0.988775], [0.102424, 6.245458, 1.995184], [0.020211, 9.232358, 2.901722], [1.96705, 7.195641, 4.105708], [0.3915, 5.268216, 13.329222], [0.762788, 8.213825, 12.125236], [8.558326, 6.218399, 11.218698], [2.280102, 9.228356, 10.212289], [0.693877, 7.218823, 9.198976], [8.571627, 5.245033, 8.235955], [2.280102, 8.217828, 7.222642], [0.680576, 6.245458, 6.216233], [0.762788, 9.232358, 5.309695]]}, "relaxed_by_dft_angstrom": {"symbols": ["Mo", "Mo", "Mo", "Mo", "Mo", "Mo", "Mo", "Mo", "Mo", "Mo", "Mo", "Mo", "Mo", "Mo", "Mo", "Mo", "Mo", "Mo", "Mo", "Mo", "Mo", "Mo", "Mo", "Mo", "Mo", "Mo", "Mo", "Mo", "Mo", "Mo", "Mo", "Mo", "Mo", "Mo", "Mo", "Mo", "Mo", "Mo", "Mo", "Mo", "Mo", "Mo", "Mo", "Mo", "Mo", "Mo", "Mo", "Mo", "Mo", "Mo", "Mo", "Mo", "Mo", "Mo", "Mo", "Mo", "Mo", "Mo", "Mo", "Mo", "Mo", "Mo", "Mo", "Mo", "Mo", "Mo", "Mo", "Mo", "Mo", "Mo", "Mo", "Mo", "Mo", "Mo", "Mo", "Mo", "Mo", "Mo", "Mo", "Mo", "Mo", "Mo", "Mo", "Mo", "Mo", "Mo", "Mo", "Mo", "Mo", "Mo", "Mo", "Mo", "Mo", "Mo", "Mo", "Mo", "Mo", "Mo", "Mo", "Mo", "Mo", "Mo", "Mo", "Mo", "Mo", "Mo", "Mo", "Mo"], "cell": [[9.4533, 0.0, 0.0], [0.0, 9.964653, 0.0], [0.0, 0.0, 18.447028]], "positions": [[1.545399, 3.231397, 14.525687], [3.215386, 1.236383, 15.444027], [3.210681, 4.246553, 16.451432], [1.638104, 2.239576, 17.453276], [0.062554, 0.259628, 18.428683], [3.210681, 3.234977, 0.983498], [1.639836, 1.262821, 1.990903], [1.545399, 4.250133, 2.909244], [3.5426, 2.216938, 4.105708], [1.96705, 0.282266, 13.329222], [2.388701, 3.231397, 12.132758], [0.718713, 1.236383, 11.214417], [3.874518, 4.246553, 10.207012], [2.295996, 2.239576, 9.205169], [0.720446, 0.259628, 8.229762], [3.874518, 3.234977, 7.227918], [2.294263, 1.262821, 6.220513], [2.388701, 4.250133, 5.302173], [3.120949, 8.213724, 14.525687], [4.790936, 6.218709, 15.444027], [4.786231, 9.22888, 16.451432], [3.213654, 7.221902, 17.453276], [1.638104, 5.241955, 18.428683], [4.786231, 8.217304, 0.983498], [3.215386, 6.245147, 1.990903], [3.120949, 9.23246, 2.909244], [5.11815, 7.199264, 4.105708], [3.5426, 5.264593, 13.329222], [3.964251, 8.213724, 12.132758], [2.294263, 6.218709, 11.214417], [5.450068, 9.22888, 10.207012], [3.871546, 7.221902, 9.205169], [2.295996, 5.241955, 8.229762], [5.450068, 8.217304, 7.227918], [3.869813, 6.245147, 6.220513], [3.964251, 9.23246, 5.302173], [4.696499, 3.231397, 14.525687], [6.366486, 1.236383, 15.444027], [6.361781, 4.246553, 16.451432], [4.789204, 2.239576, 17.453276], [3.213654, 0.259628, 18.428683], [6.361781, 3.234977, 0.983498], [4.790936, 1.262821, 1.990903], [4.696499, 4.250133, 2.909244], [6.6937, 2.216938, 4.105708], [5.11815, 0.282266, 13.329222], [5.539801, 3.231397, 12.132758], [3.869813, 1.236383, 11.214417], [7.025618, 4.246553, 10.207012], [5.447096, 2.239576, 9.205169], [3.871546, 0.259628, 8.229762], [7.025618, 3.234977, 7.227918], [5.445363, 1.262821, 6.220513], [5.539801, 4.250133, 5.302173], [6.272049, 8.213724, 14.525687], [7.942036, 6.218709, 15.444027], [7.937331, 9.22888, 16.451432], [6.364754, 7.221902, 17.453276], [4.789204, 5.241955, 18.428683], [7.937331, 8.217304, 0.983498], [6.366486, 6.245147, 1.990903], [6.272049, 9.23246, 2.909244], [8.26925, 7.199264, 4.105708], [6.6937, 5.264593, 13.329222], [7.115351, 8.213724, 12.132758], [5.445363, 6.218709, 11.214417], [8.601168, 9.22888, 10.207012], [7.022646, 7.221902, 9.205169], [5.447096, 5.241955, 8.229762], [8.601168, 8.217304, 7.227918], [7.020913, 6.245147, 6.220513], [7.115351, 9.23246, 5.302173], [7.847599, 3.231397, 14.525687], [0.064286, 1.236383, 15.444027], [0.059581, 4.246553, 16.451432], [7.940304, 2.239576, 17.453276], [6.364754, 0.259628, 18.428683], [0.059581, 3.234977, 0.983498], [7.942036, 1.262821, 1.990903], [7.847599, 4.250133, 2.909244], [0.3915, 2.216938, 4.105708], [8.26925, 0.282266, 13.329222], [8.690901, 3.231397, 12.132758], [7.020913, 1.236383, 11.214417], [0.723418, 4.246553, 10.207012], [8.598196, 2.239576, 9.205169], [7.022646, 0.259628, 8.229762], [0.723418, 3.234977, 7.227918], [8.596463, 1.262821, 6.220513], [8.690901, 4.250133, 5.302173], [-0.030151, 8.213724, 14.525687], [1.639836, 6.218709, 15.444027], [1.635131, 9.22888, 16.451432], [0.062554, 7.221902, 17.453276], [7.940304, 5.241955, 18.428683], [1.635131, 8.217304, 0.983498], [0.064286, 6.245147, 1.990903], [-0.030151, 9.23246, 2.909244], [1.96705, 7.199264, 4.105708], [0.3915, 5.264593, 13.329222], [0.813151, 8.213724, 12.132758], [8.596463, 6.218709, 11.214417], [2.298968, 9.22888, 10.207012], [0.720446, 7.221902, 9.205169], [8.598196, 5.241955, 8.229762], [2.298968, 8.217304, 7.227918], [0.718713, 6.245147, 6.220513], [0.813151, 9.23246, 5.302173]]}}, {"cell": "Σ5(310) tilt boundary with one V", "site": "in place of one Mo, 0.0 Å from site 4, 14 neighbours at 2.61–3.29 Å and the next at 4.32", "energy_from_the_grain_eV": 0.064, "dft_version": "0.2.0", "k_mesh": [4, 3, 2], "energy_eV": -534428.6038119153, "stress_GPa": [[3.7173, -0.0179, -0.0054], [-0.0179, 2.3063, -0.0296], [-0.0054, -0.0296, 0.8012]], "total_site_moment_bohr_magnetons": 0.0, "start_made_by": "relaxation in the learned potential PET-OMat", "start_angstrom": {"symbols": ["Mo", "Mo", "Mo", "Mo", "Mo", "Mo", "Mo", "Mo", "Mo", "Mo", "Mo", "Mo", "Mo", "Mo", "Mo", "Mo", "Mo", "Mo", "Mo", "Mo", "V", "Mo", "Mo", "Mo", "Mo", "Mo", "Mo", "Mo", "Mo", "Mo", "Mo", "Mo", "Mo", "Mo", "Mo", "Mo", "Mo", "Mo", "Mo", "Mo", "Mo", "Mo", "Mo", "Mo", "Mo", "Mo", "Mo", "Mo", "Mo", "Mo", "Mo", "Mo", "Mo", "Mo", "Mo", "Mo", "Mo", "Mo", "Mo", "Mo", "Mo", "Mo", "Mo", "Mo", "Mo", "Mo", "Mo", "Mo", "Mo", "Mo", "Mo", "Mo", "Mo", "Mo", "Mo", "Mo", "Mo", "Mo", "Mo", "Mo", "Mo", "Mo", "Mo", "Mo", "Mo", "Mo", "Mo", "Mo", "Mo", "Mo", "Mo", "Mo", "Mo", "Mo", "Mo", "Mo", "Mo", "Mo", "Mo", "Mo", "Mo", "Mo", "Mo", "Mo", "Mo", "Mo", "Mo", "Mo"], "cell": [[9.4533, 0.0, 0.0], [0.0, 9.964653, 0.0], [0.0, 0.0, 18.447028]], "positions": [[1.548907, 3.22884, 14.53462], [3.228388, 1.229441, 15.458532], [3.212762, 4.252304, 16.456005], [1.640674, 2.242875, 17.457345], [0.064953, 0.26238, 18.432357], [3.211922, 3.238247, 0.985671], [1.641873, 1.265737, 1.989939], [1.547284, 4.253469, 2.908935], [3.544328, 2.219411, 4.108776], [1.972022, 0.282354, 13.342333], [2.389561, 3.23402, 12.140095], [0.719645, 1.236824, 11.223986], [3.875492, 4.246636, 10.212429], [2.297538, 2.238757, 9.212572], [0.722204, 0.259317, 8.237737], [3.875308, 3.234727, 7.232463], [2.295828, 1.26304, 6.225924], [2.389721, 4.250962, 5.305729], [3.137234, 8.229914, 14.547161], [4.787859, 6.236652, 15.452656], [4.794345, 9.239413, 16.462578], [3.222377, 7.236451, 17.452628], [1.641341, 5.250586, 18.428376], [4.787831, 8.225296, 0.974942], [3.217221, 6.25032, 1.992612], [3.121503, 9.236603, 2.911615], [5.119882, 7.202047, 4.10709], [3.542033, 5.265224, 13.337477], [3.967402, 8.212433, 12.148182], [2.295857, 6.219029, 11.220204], [5.4519, 9.227719, 10.22029], [3.872975, 7.222618, 9.21304], [2.29756, 5.241938, 8.235342], [5.451228, 8.217993, 7.234588], [3.871475, 6.24574, 6.225704], [3.965507, 9.23309, 5.30661], [4.697225, 3.235634, 14.533094], [6.358067, 1.232994, 15.457599], [6.36134, 4.253263, 16.456399], [4.789415, 2.230229, 17.452789], [3.22545, 0.25674, 18.424367], [6.361951, 3.238146, 0.985841], [4.792056, 1.266361, 1.992679], [4.69699, 4.253827, 2.91134], [6.695611, 2.218643, 4.107997], [5.114827, 0.286223, 13.346386], [5.540688, 3.233979, 12.139714], [3.870298, 1.237635, 11.222914], [7.026703, 4.246701, 10.213569], [5.448547, 2.238339, 9.212239], [3.873512, 0.259218, 8.237415], [7.026623, 3.234774, 7.232911], [5.447119, 1.26296, 6.225796], [5.541394, 4.250588, 5.305795], [6.251383, 8.239416, 14.546798], [7.937296, 6.227141, 15.445246], [7.930659, 9.235352, 16.459427], [6.35805, 7.236783, 17.451778], [4.790174, 5.245471, 18.430239], [7.937452, 8.221906, 0.98641], [6.36739, 6.250106, 1.991749], [6.271578, 9.235588, 2.911096], [8.271279, 7.201551, 4.108872], [6.692077, 5.263661, 13.339739], [7.117016, 8.210139, 12.154544], [5.44551, 6.219581, 11.221242], [8.601807, 9.227715, 10.219785], [7.024043, 7.222866, 9.214735], [5.448638, 5.242004, 8.23556], [8.601995, 8.217972, 7.234663], [7.022603, 6.245943, 6.226542], [7.116585, 9.233146, 5.30599], [7.845387, 3.230276, 14.533602], [0.066316, 1.239591, 15.451443], [0.060505, 4.252767, 16.454994], [7.939531, 2.243892, 17.456701], [6.356971, 0.256457, 18.422233], [0.060314, 3.239155, 0.98597], [7.940981, 1.265696, 1.989665], [7.847937, 4.253759, 2.909295], [0.393237, 2.21985, 4.108921], [8.269988, 0.283946, 13.340412], [8.691642, 3.232128, 12.141623], [7.021028, 1.236644, 11.224576], [0.723744, 4.246372, 10.213265], [8.599703, 2.238268, 9.212956], [7.024525, 0.259193, 8.237837], [0.724086, 3.234856, 7.232425], [8.598081, 1.2628, 6.225755], [8.692037, 4.25056, 5.305581], [-0.030079, 8.220333, 14.53488], [1.641263, 6.225597, 15.44629], [1.650137, 9.234207, 16.458829], [0.063539, 7.226982, 17.455828], [7.939913, 5.24985, 18.428774], [1.637751, 8.222262, 0.986453], [0.06568, 6.250397, 1.992911], [-0.030085, 9.237487, 2.912069], [1.968952, 7.201853, 4.108438], [0.39142, 5.26542, 13.337468], [0.81851, 8.213512, 12.146954], [8.596723, 6.219981, 11.222789], [2.300931, 9.228808, 10.216812], [0.721503, 7.222742, 9.213519], [8.599714, 5.242083, 8.235989], [2.3001, 8.217615, 7.233826], [0.720103, 6.245662, 6.226156], [0.814392, 9.23281, 5.307092]]}, "relaxed_by_dft_angstrom": {"symbols": ["Mo", "Mo", "Mo", "Mo", "Mo", "Mo", "Mo", "Mo", "Mo", "Mo", "Mo", "Mo", "Mo", "Mo", "Mo", "Mo", "Mo", "Mo", "Mo", "Mo", "V", "Mo", "Mo", "Mo", "Mo", "Mo", "Mo", "Mo", "Mo", "Mo", "Mo", "Mo", "Mo", "Mo", "Mo", "Mo", "Mo", "Mo", "Mo", "Mo", "Mo", "Mo", "Mo", "Mo", "Mo", "Mo", "Mo", "Mo", "Mo", "Mo", "Mo", "Mo", "Mo", "Mo", "Mo", "Mo", "Mo", "Mo", "Mo", "Mo", "Mo", "Mo", "Mo", "Mo", "Mo", "Mo", "Mo", "Mo", "Mo", "Mo", "Mo", "Mo", "Mo", "Mo", "Mo", "Mo", "Mo", "Mo", "Mo", "Mo", "Mo", "Mo", "Mo", "Mo", "Mo", "Mo", "Mo", "Mo", "Mo", "Mo", "Mo", "Mo", "Mo", "Mo", "Mo", "Mo", "Mo", "Mo", "Mo", "Mo", "Mo", "Mo", "Mo", "Mo", "Mo", "Mo", "Mo", "Mo"], "cell": [[9.4533, 0.0, 0.0], [0.0, 9.964653, 0.0], [0.0, 0.0, 18.447028]], "positions": [[1.542548, 3.231754, 14.532098], [3.229782, 1.23061, 15.458977], [3.209329, 4.25283, 16.451511], [1.637955, 2.24323, 17.457169], [0.062792, 0.261983, 18.432682], [3.209777, 3.238405, 0.984712], [1.642168, 1.263902, 1.990166], [1.544735, 4.249741, 2.911318], [3.544877, 2.217359, 4.109595], [1.973844, 0.284071, 13.342065], [2.392571, 3.23497, 12.141683], [0.719077, 1.236377, 11.224014], [3.877364, 4.246451, 10.21396], [2.29938, 2.239403, 9.21312], [0.724166, 0.260453, 8.237839], [3.877706, 3.236164, 7.232128], [2.294529, 1.264042, 6.227272], [2.393316, 4.250772, 5.303482], [3.140972, 8.229928, 14.547269], [4.788661, 6.238947, 15.45272], [4.78924, 9.23819, 16.462624], [3.219917, 7.234666, 17.455136], [1.638693, 5.250612, 18.427841], [4.784394, 8.224404, 0.975318], [3.218646, 6.247592, 1.994027], [3.120037, 9.234535, 2.91416], [5.119589, 7.201276, 4.107995], [3.539445, 5.269027, 13.335206], [3.971861, 8.211995, 12.150116], [2.294411, 6.217838, 11.217959], [5.454176, 9.227861, 10.221387], [3.874928, 7.22289, 9.21324], [2.299416, 5.242914, 8.23435], [5.453965, 8.219623, 7.234338], [3.870337, 6.246592, 6.22702], [3.967211, 9.232224, 5.305455], [4.692822, 3.234524, 14.530239], [6.360082, 1.231304, 15.457249], [6.357987, 4.251862, 16.454353], [4.786613, 2.23085, 17.452506], [3.223334, 0.258091, 18.42488], [6.359717, 3.237629, 0.986013], [4.79251, 1.264534, 1.990456], [4.695342, 4.250834, 2.913073], [6.695578, 2.215773, 4.107799], [5.114182, 0.282554, 13.349041], [5.544504, 3.235965, 12.140635], [3.869285, 1.237454, 11.224547], [7.028717, 4.246988, 10.214237], [5.45029, 2.238865, 9.212918], [3.875064, 0.260468, 8.237432], [7.02875, 3.236027, 7.232491], [5.445552, 1.263861, 6.226862], [5.544358, 4.250038, 5.303468], [6.256257, 8.236249, 14.549866], [7.939604, 6.22797, 15.446019], [7.925839, 9.235013, 16.458241], [6.357383, 7.236272, 17.451664], [4.787878, 5.247184, 18.430054], [7.934769, 8.221586, 0.987058], [6.368182, 6.248403, 1.992266], [6.269943, 9.234066, 2.911839], [8.271131, 7.201328, 4.109574], [6.689352, 5.266349, 13.339558], [7.120164, 8.212734, 12.155927], [5.44483, 6.218758, 11.219511], [8.603981, 9.228465, 10.221247], [7.026104, 7.223124, 9.214733], [5.450462, 5.242909, 8.234773], [8.604687, 8.219397, 7.234628], [7.021482, 6.24685, 6.226767], [7.118604, 9.232668, 5.304339], [7.841388, 3.231131, 14.531136], [0.067755, 1.240064, 15.45243], [0.057363, 4.251837, 16.453035], [7.936227, 2.2442, 17.45599], [6.354602, 0.257069, 18.422056], [0.05799, 3.236675, 0.98674], [7.942978, 1.265049, 1.988778], [7.8452, 4.25196, 2.91311], [0.393251, 2.218759, 4.110383], [8.270259, 0.285836, 13.338916], [8.692992, 3.234039, 12.141865], [7.02067, 1.236313, 11.223147], [0.726135, 4.246385, 10.214896], [8.601718, 2.238817, 9.212879], [7.026366, 0.260277, 8.236986], [0.726613, 3.236437, 7.23232], [8.596478, 1.263796, 6.227191], [8.694926, 4.250158, 5.304493], [-0.030959, 8.223149, 14.533542], [1.642695, 6.228353, 15.443957], [1.649963, 9.233383, 16.456885], [0.062023, 7.226938, 17.454566], [7.938023, 5.249654, 18.430075], [1.635276, 8.221113, 0.986585], [0.066812, 6.247959, 1.990926], [-0.031652, 9.236456, 2.913602], [1.967829, 7.20112, 4.108421], [0.389301, 5.26516, 13.33673], [0.822473, 8.213056, 12.149672], [8.595093, 6.219602, 11.221328], [2.303569, 9.228631, 10.217756], [0.723499, 7.223305, 9.214108], [8.601365, 5.243002, 8.235023], [2.302452, 8.21898, 7.233646], [0.719255, 6.24681, 6.227146], [0.816688, 9.232763, 5.305601]]}}, {"cell": "Σ5(310) tilt boundary with one V", "site": "in place of one Mo, 0.0 Å from site 2, with like sites only 2.54 Å apart, 13 neighbours at 2.50–3.32 Å and the next at 3.98", "energy_from_the_grain_eV": 0.066, "dft_version": "0.2.0", "k_mesh": [4, 3, 2], "energy_eV": -534428.599804093, "stress_GPa": [[3.611, 0.053, 0.0338], [0.053, 2.2292, -0.1296], [0.0338, -0.1296, 0.9108]], "total_site_moment_bohr_magnetons": 0.0, "start_made_by": "relaxation in the learned potential PET-OMat", "start_angstrom": {"symbols": ["Mo", "Mo", "Mo", "Mo", "Mo", "Mo", "Mo", "Mo", "Mo", "Mo", "Mo", "Mo", "Mo", "Mo", "Mo", "Mo", "Mo", "Mo", "Mo", "Mo", "Mo", "Mo", "Mo", "Mo", "Mo", "Mo", "Mo", "Mo", "Mo", "Mo", "Mo", "Mo", "Mo", "Mo", "Mo", "Mo", "Mo", "Mo", "Mo", "Mo", "Mo", "Mo", "Mo", "Mo", "Mo", "Mo", "Mo", "Mo", "Mo", "Mo", "Mo", "Mo", "Mo", "Mo", "Mo", "Mo", "Mo", "Mo", "Mo", "Mo", "Mo", "V", "Mo", "Mo", "Mo", "Mo", "Mo", "Mo", "Mo", "Mo", "Mo", "Mo", "Mo", "Mo", "Mo", "Mo", "Mo", "Mo", "Mo", "Mo", "Mo", "Mo", "Mo", "Mo", "Mo", "Mo", "Mo", "Mo", "Mo", "Mo", "Mo", "Mo", "Mo", "Mo", "Mo", "Mo", "Mo", "Mo", "Mo", "Mo", "Mo", "Mo", "Mo", "Mo", "Mo", "Mo", "Mo", "Mo"], "cell": [[9.4533, 0.0, 0.0], [0.0, 9.964653, 0.0], [0.0, 0.0, 18.447028]], "positions": [[1.546335, 3.230731, 14.533394], [3.216404, 1.234717, 15.454849], [3.213415, 4.244693, 16.464492], [1.640533, 2.236035, 17.464419], [0.063029, 0.256214, 18.439484], [3.216961, 3.224346, 0.99791], [1.639413, 1.259164, 2.002659], [1.548683, 4.249371, 2.913217], [3.54303, 2.221061, 4.113901], [1.968372, 0.283274, 13.337649], [2.387925, 3.235859, 12.138892], [0.718538, 1.241683, 11.219398], [3.874839, 4.253228, 10.21196], [2.295607, 2.245842, 9.210248], [0.71888, 0.26494, 8.23153], [3.874852, 3.244695, 7.231787], [2.293384, 1.271592, 6.227614], [2.390495, 4.257455, 5.306417], [3.12331, 8.213851, 14.534455], [4.793014, 6.216767, 15.454412], [4.788785, 9.225942, 16.46309], [3.219056, 7.221811, 17.467674], [1.639673, 5.240696, 18.437616], [4.802739, 8.220471, 1.006151], [3.220475, 6.243364, 2.000608], [3.130889, 9.231714, 2.913401], [5.131179, 7.246794, 4.100627], [3.54369, 5.266568, 13.338852], [3.96411, 8.218591, 12.137447], [2.29449, 6.225081, 11.21983], [5.450089, 9.23448, 10.208911], [3.872028, 7.228569, 9.204875], [2.296916, 5.249942, 8.23273], [5.449344, 8.226972, 7.222585], [3.874364, 6.256349, 6.212559], [3.970479, 9.249072, 5.301057], [4.697388, 3.231072, 14.533303], [6.367284, 1.233194, 15.458107], [6.363635, 4.243542, 16.462399], [4.791934, 2.234823, 17.465457], [3.217081, 0.25586, 18.439888], [6.363457, 3.22892, 0.995956], [4.801623, 1.245935, 2.009824], [4.69758, 4.250991, 2.915561], [6.690817, 2.215893, 4.107273], [5.120005, 0.284171, 13.33743], [5.539661, 3.236182, 12.138653], [3.87004, 1.242025, 11.22012], [7.025682, 4.253461, 10.210673], [5.44715, 2.246353, 9.209587], [3.871677, 0.266767, 8.233297], [7.025733, 3.243419, 7.230427], [5.44689, 1.272087, 6.225444], [5.543567, 4.258684, 5.304698], [6.273267, 8.21367, 14.532256], [7.943381, 6.216747, 15.454447], [7.938816, 9.227389, 16.460638], [6.366828, 7.218398, 17.464697], [4.791712, 5.239414, 18.439756], [7.935524, 8.215204, 0.996155], [6.371661, 6.250258, 2.007684], [6.276557, 9.223102, 2.893049], [8.262622, 7.211355, 4.097706], [6.695254, 5.266388, 13.337475], [7.114947, 8.218703, 12.136711], [5.445907, 6.225263, 11.218465], [8.600522, 9.233256, 10.206469], [7.022386, 7.229638, 9.204041], [5.446959, 5.251153, 8.231044], [8.592473, 8.228504, 7.213942], [7.020773, 6.256115, 6.220271], [7.113757, 9.240888, 5.253475], [7.848335, 3.230968, 14.533325], [0.064861, 1.234546, 15.454278], [0.061296, 4.244819, 16.463394], [7.941925, 2.234743, 17.465733], [6.365652, 0.249032, 18.455337], [0.059983, 3.226036, 0.994976], [7.931751, 1.246074, 2.01188], [7.850386, 4.246061, 2.914266], [0.393475, 2.221123, 4.113389], [8.270693, 0.283877, 13.336151], [8.689985, 3.235517, 12.138515], [7.021208, 1.24125, 11.216598], [0.723368, 4.252694, 10.211782], [8.59772, 2.245468, 9.208445], [7.022624, 0.263916, 8.222093], [0.722438, 3.241337, 7.232011], [8.592507, 1.269372, 6.219733], [8.693292, 4.257191, 5.305246], [-0.028704, 8.213444, 14.534395], [1.642173, 6.21693, 15.45154], [1.637519, 9.226882, 16.462304], [0.061369, 7.2221, 17.468852], [7.940434, 5.236629, 18.439015], [1.641911, 8.215214, 0.992782], [0.06879, 6.240179, 1.997835], [-0.038959, 9.226993, 2.912916], [1.967859, 7.203296, 4.111033], [0.392839, 5.266033, 13.337863], [0.811914, 8.218255, 12.137423], [8.596459, 6.224974, 11.219058], [2.298633, 9.23424, 10.210756], [0.719887, 7.228604, 9.207276], [8.598133, 5.251532, 8.232368], [2.297742, 8.224561, 7.228389], [0.718706, 6.253439, 6.223739], [0.815691, 9.240721, 5.304347]]}, "relaxed_by_dft_angstrom": {"symbols": ["Mo", "Mo", "Mo", "Mo", "Mo", "Mo", "Mo", "Mo", "Mo", "Mo", "Mo", "Mo", "Mo", "Mo", "Mo", "Mo", "Mo", "Mo", "Mo", "Mo", "Mo", "Mo", "Mo", "Mo", "Mo", "Mo", "Mo", "Mo", "Mo", "Mo", "Mo", "Mo", "Mo", "Mo", "Mo", "Mo", "Mo", "Mo", "Mo", "Mo", "Mo", "Mo", "Mo", "Mo", "Mo", "Mo", "Mo", "Mo", "Mo", "Mo", "Mo", "Mo", "Mo", "Mo", "Mo", "Mo", "Mo", "Mo", "Mo", "Mo", "Mo", "V", "Mo", "Mo", "Mo", "Mo", "Mo", "Mo", "Mo", "Mo", "Mo", "Mo", "Mo", "Mo", "Mo", "Mo", "Mo", "Mo", "Mo", "Mo", "Mo", "Mo", "Mo", "Mo", "Mo", "Mo", "Mo", "Mo", "Mo", "Mo", "Mo", "Mo", "Mo", "Mo", "Mo", "Mo", "Mo", "Mo", "Mo", "Mo", "Mo", "Mo", "Mo", "Mo", "Mo", "Mo", "Mo", "Mo"], "cell": [[9.4533, 0.0, 0.0], [0.0, 9.964653, 0.0], [0.0, 0.0, 18.447028]], "positions": [[1.543182, 3.229655, 14.530708], [3.218623, 1.234425, 15.456467], [3.210809, 4.242664, 16.463542], [1.63756, 2.234237, 17.465184], [0.061259, 0.253755, 18.439474], [3.213439, 3.22228, 0.999194], [1.638114, 1.255635, 2.003068], [1.542261, 4.245296, 2.915753], [3.54032, 2.22066, 4.114966], [1.969419, 0.283569, 13.33603], [2.390306, 3.237849, 12.140099], [0.718926, 1.242021, 11.21869], [3.877107, 4.254112, 10.21206], [2.298059, 2.247847, 9.210871], [0.721303, 0.267112, 8.231124], [3.877642, 3.247029, 7.230807], [2.291584, 1.27473, 6.229217], [2.395027, 4.258588, 5.304957], [3.122407, 8.214098, 14.534083], [4.796663, 6.21597, 15.455849], [4.785399, 9.224537, 16.461601], [3.216565, 7.22001, 17.467073], [1.637007, 5.239016, 18.438031], [4.798351, 8.217684, 1.008678], [3.21952, 6.239346, 2.002393], [3.131072, 9.229226, 2.914289], [5.132152, 7.259045, 4.100441], [3.544453, 5.267123, 13.337885], [3.968681, 8.218613, 12.139066], [2.294494, 6.224876, 11.218815], [5.452792, 9.235078, 10.209925], [3.874965, 7.230137, 9.204593], [2.29846, 5.25277, 8.232274], [5.452494, 8.230125, 7.22185], [3.873195, 6.258365, 6.210227], [3.975127, 9.253984, 5.297362], [4.694942, 3.231192, 14.532422], [6.369375, 1.232776, 15.458235], [6.360652, 4.24137, 16.461163], [4.789153, 2.23337, 17.465609], [3.214729, 0.25434, 18.440974], [6.361011, 3.225376, 0.997589], [4.799155, 1.242275, 2.011897], [4.69547, 4.2488, 2.918756], [6.686234, 2.215463, 4.107525], [5.119919, 0.285803, 13.337042], [5.542008, 3.23849, 12.140451], [3.870374, 1.241948, 11.219588], [7.028114, 4.253969, 10.210734], [5.450137, 2.24814, 9.209624], [3.873843, 0.26871, 8.233088], [7.028499, 3.246326, 7.22896], [5.445176, 1.275524, 6.225218], [5.546909, 4.2617, 5.302785], [6.271648, 8.213456, 14.53197], [7.94697, 6.215995, 15.45465], [7.936017, 9.225635, 16.45736], [6.365313, 7.214935, 17.464543], [4.789003, 5.237429, 18.440086], [7.932894, 8.212368, 0.992013], [6.371679, 6.24821, 2.007484], [6.268316, 9.219173, 2.901776], [8.257843, 7.210322, 4.097417], [6.69625, 5.266561, 13.337706], [7.118244, 8.219549, 12.138648], [5.445652, 6.224841, 11.217191], [8.60325, 9.234895, 10.207937], [7.024548, 7.23142, 9.205095], [5.448457, 5.253972, 8.229656], [8.596535, 8.231172, 7.216463], [7.019301, 6.259263, 6.220334], [7.117836, 9.245794, 5.254868], [7.845628, 3.229308, 14.531946], [0.067256, 1.233497, 15.455297], [0.05838, 4.242373, 16.461265], [7.93959, 2.232332, 17.465584], [6.363715, 0.246908, 18.454442], [0.057845, 3.223501, 0.994945], [7.929696, 1.238611, 2.013989], [7.845246, 4.241655, 2.916287], [0.3901, 2.220916, 4.115448], [8.272165, 0.283941, 13.334896], [8.693207, 3.237668, 12.140542], [7.021297, 1.241377, 11.216655], [0.725768, 4.253792, 10.211671], [8.600446, 2.247139, 9.209871], [7.025233, 0.267125, 8.223968], [0.724334, 3.244382, 7.230611], [8.593172, 1.272421, 6.222367], [8.697741, 4.259537, 5.302336], [-0.029653, 8.212438, 14.533406], [1.646108, 6.216617, 15.451579], [1.63502, 9.224964, 16.460577], [0.061077, 7.218717, 17.465177], [7.938678, 5.234115, 18.438858], [1.639213, 8.212152, 0.992719], [0.067862, 6.2372, 1.998022], [-0.044705, 9.221465, 2.912688], [1.966285, 7.20515, 4.111426], [0.393758, 5.268291, 13.336575], [0.815765, 8.219192, 12.138613], [8.596171, 6.224899, 11.217091], [2.301494, 9.234921, 10.211932], [0.722558, 7.230758, 9.207074], [8.599451, 5.253138, 8.231501], [2.30054, 8.226785, 7.22597], [0.717835, 6.257353, 6.224213], [0.8213, 9.242138, 5.29908]]}}, {"cell": "Σ5(310) tilt boundary with one V", "site": "in place of one Mo, 0.0 Å from site 3, 13 neighbours at 2.61–3.15 Å and the next at 3.98", "energy_from_the_grain_eV": 0.17, "dft_version": "0.2.0", "k_mesh": [4, 3, 2], "energy_eV": -534428.498286099, "stress_GPa": [[3.6877, -0.053, -0.0306], [-0.053, 2.3077, 0.0092], [-0.0306, 0.0092, 0.7646]], "total_site_moment_bohr_magnetons": 0.0, "start_made_by": "relaxation in the learned potential PET-OMat", "start_angstrom": {"symbols": ["Mo", "Mo", "Mo", "Mo", "Mo", "Mo", "Mo", "Mo", "Mo", "Mo", "Mo", "Mo", "Mo", "Mo", "Mo", "Mo", "Mo", "Mo", "Mo", "Mo", "Mo", "Mo", "Mo", "Mo", "Mo", "Mo", "Mo", "Mo", "Mo", "Mo", "Mo", "Mo", "Mo", "Mo", "Mo", "Mo", "Mo", "Mo", "Mo", "Mo", "Mo", "Mo", "V", "Mo", "Mo", "Mo", "Mo", "Mo", "Mo", "Mo", "Mo", "Mo", "Mo", "Mo", "Mo", "Mo", "Mo", "Mo", "Mo", "Mo", "Mo", "Mo", "Mo", "Mo", "Mo", "Mo", "Mo", "Mo", "Mo", "Mo", "Mo", "Mo", "Mo", "Mo", "Mo", "Mo", "Mo", "Mo", "Mo", "Mo", "Mo", "Mo", "Mo", "Mo", "Mo", "Mo", "Mo", "Mo", "Mo", "Mo", "Mo", "Mo", "Mo", "Mo", "Mo", "Mo", "Mo", "Mo", "Mo", "Mo", "Mo", "Mo", "Mo", "Mo", "Mo", "Mo", "Mo", "Mo"], "cell": [[9.4533, 0.0, 0.0], [0.0, 9.964653, 0.0], [0.0, 0.0, 18.447028]], "positions": [[1.545399, 3.234706, 14.532997], [3.215238, 1.238685, 15.452771], [3.211302, 4.248593, 16.461771], [1.639015, 2.241776, 17.462299], [0.059722, 0.262688, 18.437917], [3.221677, 3.224231, 0.994653], [1.652614, 1.265479, 1.998849], [1.548185, 4.252134, 2.913744], [3.555024, 2.20359, 4.085026], [1.967982, 0.284493, 13.338769], [2.39006, 3.233359, 12.139031], [0.720271, 1.23884, 11.219043], [3.876783, 4.247762, 10.211279], [2.298617, 2.240793, 9.20868], [0.723573, 0.261992, 8.232131], [3.878409, 3.234788, 7.228313], [2.299238, 1.263504, 6.21998], [2.400635, 4.242933, 5.298719], [3.120613, 8.216942, 14.533859], [4.790349, 6.221061, 15.452778], [4.786685, 9.231709, 16.460897], [3.214642, 7.224697, 17.463332], [1.6387, 5.242121, 18.439243], [4.786687, 8.230739, 0.993875], [3.217271, 6.246558, 2.000189], [3.138316, 9.252472, 2.906612], [5.115335, 7.209018, 4.107409], [3.543631, 5.266766, 13.337476], [3.965471, 8.21588, 12.139897], [2.295635, 6.221133, 11.219073], [5.451862, 9.230643, 10.211853], [3.873491, 7.223201, 9.209428], [2.298673, 5.241982, 8.231567], [5.451138, 8.218935, 7.231379], [3.872144, 6.245663, 6.222914], [3.962966, 9.232867, 5.306867], [4.696934, 3.233941, 14.533371], [6.366407, 1.238158, 15.453986], [6.361622, 4.248559, 16.461488], [4.789388, 2.239111, 17.468003], [3.219378, 0.266231, 18.444807], [6.355378, 3.226609, 0.994555], [4.789317, 1.269202, 1.973466], [4.699208, 4.234598, 2.911092], [6.688869, 2.224275, 4.100733], [5.119665, 0.28421, 13.337231], [5.541428, 3.233595, 12.138989], [3.871238, 1.238794, 11.21965], [7.028178, 4.248082, 10.211401], [5.44959, 2.240707, 9.208365], [3.8739, 0.261383, 8.232566], [7.028512, 3.236791, 7.229227], [5.44654, 1.264028, 6.216985], [5.54401, 4.253382, 5.304891], [6.272518, 8.216635, 14.533685], [7.940991, 6.220998, 15.455424], [7.936943, 9.232413, 16.464611], [6.364951, 7.225422, 17.463842], [4.788028, 5.24553, 18.438345], [7.934194, 8.222056, 0.995366], [6.364362, 6.250125, 2.0017], [6.255044, 9.258681, 2.913913], [8.264194, 7.210192, 4.10541], [6.695022, 5.267051, 13.337459], [7.116801, 8.215873, 12.139419], [5.446715, 6.221314, 11.219807], [8.602954, 9.230615, 10.211989], [7.024854, 7.223457, 9.209941], [5.449552, 5.243543, 8.233911], [8.601574, 8.219005, 7.229864], [7.02344, 6.248436, 6.224177], [7.115372, 9.238122, 5.303791], [7.848104, 3.234684, 14.533155], [0.063899, 1.238424, 15.45346], [0.059695, 4.248676, 16.462162], [7.939122, 2.241254, 17.463051], [6.353388, 0.266526, 18.4476], [0.061043, 3.235824, 0.992131], [7.929743, 1.266015, 2.000798], [7.847501, 4.254171, 2.913031], [0.395019, 2.220487, 4.111225], [8.270144, 0.284161, 13.338871], [8.692663, 3.233551, 12.139351], [7.022428, 1.239117, 11.219683], [0.725861, 4.248117, 10.211181], [8.600916, 2.241248, 9.209097], [7.024938, 0.261634, 8.233355], [0.727999, 3.236295, 7.228414], [8.598867, 1.265707, 6.223421], [8.695059, 4.251855, 5.30314], [-0.030617, 8.217073, 14.533539], [1.639236, 6.221082, 15.454621], [1.637201, 9.232875, 16.465535], [0.063034, 7.225099, 17.464271], [7.937063, 5.240846, 18.44055], [1.637054, 8.220352, 0.993842], [0.064376, 6.249484, 1.999729], [-0.029326, 9.239786, 2.913231], [1.969325, 7.209034, 4.10708], [0.392643, 5.266995, 13.337681], [0.814361, 8.215601, 12.139888], [8.597865, 6.22122, 11.219445], [2.300918, 9.230635, 10.212435], [0.722506, 7.223561, 9.208501], [8.601131, 5.243364, 8.232512], [2.298796, 8.217505, 7.232545], [0.72281, 6.246458, 6.220355], [0.814583, 9.236249, 5.305167]]}, "relaxed_by_dft_angstrom": {"symbols": ["Mo", "Mo", "Mo", "Mo", "Mo", "Mo", "Mo", "Mo", "Mo", "Mo", "Mo", "Mo", "Mo", "Mo", "Mo", "Mo", "Mo", "Mo", "Mo", "Mo", "Mo", "Mo", "Mo", "Mo", "Mo", "Mo", "Mo", "Mo", "Mo", "Mo", "Mo", "Mo", "Mo", "Mo", "Mo", "Mo", "Mo", "Mo", "Mo", "Mo", "Mo", "Mo", "V", "Mo", "Mo", "Mo", "Mo", "Mo", "Mo", "Mo", "Mo", "Mo", "Mo", "Mo", "Mo", "Mo", "Mo", "Mo", "Mo", "Mo", "Mo", "Mo", "Mo", "Mo", "Mo", "Mo", "Mo", "Mo", "Mo", "Mo", "Mo", "Mo", "Mo", "Mo", "Mo", "Mo", "Mo", "Mo", "Mo", "Mo", "Mo", "Mo", "Mo", "Mo", "Mo", "Mo", "Mo", "Mo", "Mo", "Mo", "Mo", "Mo", "Mo", "Mo", "Mo", "Mo", "Mo", "Mo", "Mo", "Mo", "Mo", "Mo", "Mo", "Mo", "Mo", "Mo", "Mo", "Mo"], "cell": [[9.4533, 0.0, 0.0], [0.0, 9.964653, 0.0], [0.0, 0.0, 18.447028]], "positions": [[1.543147, 3.235915, 14.532335], [3.217146, 1.240356, 15.451862], [3.208626, 4.249544, 16.459362], [1.636291, 2.241979, 17.46088], [0.0573, 0.263214, 18.438291], [3.218716, 3.225111, 0.994431], [1.653643, 1.264568, 1.995172], [1.547437, 4.247663, 2.918251], [3.558133, 2.193542, 4.079592], [1.967309, 0.284572, 13.337436], [2.392795, 3.234042, 12.140533], [0.719841, 1.237319, 11.21772], [3.8794, 4.246938, 10.212125], [2.301404, 2.240163, 9.208455], [0.725791, 0.262015, 8.232384], [3.881818, 3.234675, 7.227629], [2.298455, 1.260852, 6.218684], [2.405939, 4.240045, 5.295598], [3.117935, 8.218074, 14.53311], [4.791747, 6.222396, 15.454164], [4.784063, 9.231453, 16.460251], [3.212845, 7.224758, 17.465305], [1.636927, 5.243004, 18.439348], [4.781475, 8.232933, 0.997433], [3.218806, 6.244453, 2.003299], [3.128614, 9.25359, 2.913555], [5.114997, 7.212213, 4.108315], [3.542949, 5.26821, 13.33636], [3.968443, 8.21592, 12.14149], [2.294801, 6.219296, 11.217365], [5.454121, 9.230445, 10.213221], [3.875842, 7.222051, 9.209402], [2.301231, 5.241744, 8.230577], [5.454083, 8.21877, 7.232784], [3.872561, 6.244935, 6.220003], [3.966724, 9.23069, 5.307816], [4.69403, 3.235458, 14.530178], [6.368416, 1.239753, 15.451892], [6.358688, 4.250007, 16.458386], [4.787444, 2.240047, 17.464761], [3.214982, 0.267013, 18.442244], [6.351928, 3.229995, 0.992887], [4.785178, 1.269844, 1.966251], [4.703185, 4.229613, 2.913834], [6.687603, 2.22527, 4.102635], [5.118341, 0.284163, 13.337422], [5.544989, 3.234298, 12.140564], [3.87103, 1.237699, 11.218855], [7.031046, 4.247406, 10.21256], [5.451852, 2.240529, 9.208694], [3.875792, 0.261346, 8.232803], [7.032225, 3.237181, 7.229222], [5.447022, 1.262788, 6.218909], [5.548246, 4.252868, 5.304174], [6.269752, 8.217142, 14.532731], [7.942316, 6.222754, 15.457226], [7.934329, 9.232341, 16.46299], [6.362824, 7.225661, 17.46471], [4.787244, 5.245509, 18.440667], [7.930872, 8.222187, 0.997567], [6.366487, 6.25144, 2.002395], [6.24417, 9.269119, 2.91609], [8.260926, 7.209205, 4.105372], [6.69501, 5.269276, 13.336503], [7.119972, 8.216832, 12.141403], [5.445587, 6.220214, 11.218793], [8.60511, 9.230357, 10.213094], [7.027611, 7.223425, 9.211088], [5.452171, 5.244011, 8.233565], [8.603875, 8.218924, 7.23021], [7.023487, 6.248253, 6.225304], [7.117599, 9.237115, 5.303534], [7.845806, 3.236338, 14.532359], [0.065918, 1.238996, 15.454794], [0.056983, 4.249537, 16.461059], [7.936811, 2.24164, 17.461703], [6.351479, 0.268336, 18.443276], [0.059481, 3.236144, 0.993297], [7.925523, 1.266557, 1.998468], [7.847275, 4.251699, 2.91609], [0.395077, 2.217575, 4.110119], [8.269184, 0.286078, 13.33919], [8.6957, 3.234024, 12.140924], [7.02217, 1.237747, 11.218406], [0.728689, 4.247175, 10.211897], [8.60326, 2.241456, 9.209544], [7.027294, 0.262052, 8.233069], [0.732079, 3.235504, 7.22765], [8.598218, 1.265499, 6.224087], [8.702089, 4.251634, 5.30136], [-0.033192, 8.217785, 14.530981], [1.640832, 6.222696, 15.454756], [1.634533, 9.232572, 16.463448], [0.06102, 7.226846, 17.464421], [7.935863, 5.242159, 18.441085], [1.634329, 8.220113, 0.997035], [0.066461, 6.248409, 2.000002], [-0.037241, 9.242106, 2.917966], [1.965793, 7.208103, 4.107608], [0.392581, 5.266277, 13.335833], [0.817391, 8.215292, 12.141372], [8.597132, 6.220277, 11.219169], [2.30316, 9.229561, 10.213423], [0.725404, 7.222933, 9.209082], [8.603407, 5.243611, 8.232795], [2.301513, 8.21777, 7.232468], [0.723074, 6.245498, 6.223187], [0.815984, 9.232329, 5.306157]]}}, {"cell": "clean Σ5(210) tilt boundary", "k_mesh": [4, 5, 2], "energy_eV": -417259.3642981963, "stress_GPa": [[2.1112, -0.0, -0.0], [-0.0, 2.8849, 0.6803], [-0.0, 0.6803, 0.0646]], "total_site_moment_bohr_magnetons": 0.0, "start_made_by": "relaxation in the learned potential PET-OMat", "start_angstrom": {"symbols": ["Mo", "Mo", "Mo", "Mo", "Mo", "Mo", "Mo", "Mo", "Mo", "Mo", "Mo", "Mo", "Mo", "Mo", "Mo", "Mo", "Mo", "Mo", "Mo", "Mo", "Mo", "Mo", "Mo", "Mo", "Mo", "Mo", "Mo", "Mo", "Mo", "Mo", "Mo", "Mo", "Mo", "Mo", "Mo", "Mo", "Mo", "Mo", "Mo", "Mo", "Mo", "Mo", "Mo", "Mo", "Mo", "Mo", "Mo", "Mo", "Mo", "Mo", "Mo", "Mo", "Mo", "Mo", "Mo", "Mo", "Mo", "Mo", "Mo", "Mo", "Mo", "Mo", "Mo", "Mo", "Mo", "Mo", "Mo", "Mo", "Mo", "Mo", "Mo", "Mo", "Mo", "Mo", "Mo", "Mo", "Mo", "Mo", "Mo", "Mo", "Mo", "Mo", "Mo", "Mo"], "cell": [[9.4533, 0.0, 0.0], [0.0, 7.046074, -0.0], [0.0, -3.053299, 20.233088]], "positions": [[2.997783, 3.640136, 15.778866], [1.420515, 1.489416, 16.31053], [2.972782, -0.55738, 17.06934], [1.408091, 4.330616, 17.81642], [2.986838, 2.212335, 18.487894], [1.411616, 0.116367, 19.184777], [2.984653, -1.9943, 19.892651], [1.409103, 5.977842, 0.371061], [2.987166, 3.867176, 1.078935], [1.411288, 1.771207, 1.775817], [2.983641, -0.347074, 2.447291], [1.397232, 4.540922, 3.194372], [2.996065, 2.494126, 3.953182], [1.422233, 0.343406, 4.484846], [1.345103, -1.209489, 15.034734], [1.476311, 3.193314, 13.77445], [9.368434, 0.974636, 13.608447], [1.586668, -1.137845, 12.573951], [9.403434, 3.758377, 11.776877], [1.529087, 1.619054, 11.233586], [9.423526, -0.430827, 10.546249], [1.545776, 4.414369, 9.717463], [9.406837, 2.364488, 9.030125], [1.525684, 0.225165, 8.486834], [0.011118, 5.121387, 7.689761], [1.490684, 3.008906, 6.655264], [9.354061, 0.790228, 6.489261], [2.920653, 5.193031, 5.228978], [6.148883, 3.640136, 15.778866], [4.571615, 1.489416, 16.31053], [6.123882, -0.55738, 17.06934], [4.559191, 4.330616, 17.81642], [6.137938, 2.212335, 18.487894], [4.562716, 0.116367, 19.184777], [6.135753, -1.9943, 19.892651], [4.560203, 5.977842, 0.371061], [6.138266, 3.867176, 1.078935], [4.562388, 1.771207, 1.775817], [6.134741, -0.347074, 2.447291], [4.548332, 4.540922, 3.194372], [6.147165, 2.494126, 3.953182], [4.573333, 0.343406, 4.484846], [4.496203, -1.209489, 15.034734], [4.627411, 3.193314, 13.77445], [3.066234, 0.974636, 13.608447], [4.737768, -1.137845, 12.573951], [3.101234, 3.758377, 11.776877], [4.680187, 1.619054, 11.233586], [3.121326, -0.430827, 10.546249], [4.696876, 4.414369, 9.717463], [3.104637, 2.364488, 9.030125], [4.676784, 0.225165, 8.486834], [3.162218, 5.121387, 7.689761], [4.641784, 3.008906, 6.655264], [3.051861, 0.790228, 6.489261], [6.071753, 5.193031, 5.228978], [9.299983, 3.640136, 15.778866], [7.722715, 1.489416, 16.31053], [9.274982, -0.55738, 17.06934], [7.710291, 4.330616, 17.81642], [9.289038, 2.212335, 18.487894], [7.713816, 0.116367, 19.184777], [9.286853, -1.9943, 19.892651], [7.711303, 5.977842, 0.371061], [9.289366, 3.867176, 1.078935], [7.713488, 1.771207, 1.775817], [9.285841, -0.347074, 2.447291], [7.699432, 4.540922, 3.194372], [9.298265, 2.494126, 3.953182], [7.724433, 0.343406, 4.484846], [7.647303, -1.209489, 15.034734], [7.778511, 3.193314, 13.77445], [6.217334, 0.974636, 13.608447], [7.888868, -1.137845, 12.573951], [6.252334, 3.758377, 11.776877], [7.831287, 1.619054, 11.233586], [6.272426, -0.430827, 10.546249], [7.847976, 4.414369, 9.717463], [6.255737, 2.364488, 9.030125], [7.827884, 0.225165, 8.486834], [6.313318, 5.121387, 7.689761], [7.792884, 3.008906, 6.655264], [6.202961, 0.790228, 6.489261], [9.222853, 5.193031, 5.228978]]}, "relaxed_by_dft_angstrom": {"symbols": ["Mo", "Mo", "Mo", "Mo", "Mo", "Mo", "Mo", "Mo", "Mo", "Mo", "Mo", "Mo", "Mo", "Mo", "Mo", "Mo", "Mo", "Mo", "Mo", "Mo", "Mo", "Mo", "Mo", "Mo", "Mo", "Mo", "Mo", "Mo", "Mo", "Mo", "Mo", "Mo", "Mo", "Mo", "Mo", "Mo", "Mo", "Mo", "Mo", "Mo", "Mo", "Mo", "Mo", "Mo", "Mo", "Mo", "Mo", "Mo", "Mo", "Mo", "Mo", "Mo", "Mo", "Mo", "Mo", "Mo", "Mo", "Mo", "Mo", "Mo", "Mo", "Mo", "Mo", "Mo", "Mo", "Mo", "Mo", "Mo", "Mo", "Mo", "Mo", "Mo", "Mo", "Mo", "Mo", "Mo", "Mo", "Mo", "Mo", "Mo", "Mo", "Mo", "Mo", "Mo"], "cell": [[9.4533, 0.0, 0.0], [0.0, 7.046074, 0.0], [0.0, -3.053299, 20.233088]], "positions": [[2.954539, 3.603822, 15.80185], [1.395892, 1.450351, 16.31299], [2.915157, -0.58458, 17.067866], [1.364966, 4.325785, 17.814678], [2.950247, 2.198098, 18.488725], [1.375812, 0.106427, 19.184645], [2.944017, -1.994581, 19.902513], [1.368467, 5.978123, 0.361198], [2.951362, 3.877115, 1.079066], [1.374697, 1.785444, 1.774987], [2.940516, -0.342243, 2.449033], [1.339607, 4.568123, 3.195846], [2.971442, 2.533191, 3.950722], [1.378989, 0.37972, 4.461862], [1.226199, -1.214053, 15.004457], [1.498674, 3.257589, 13.785637], [9.393061, 1.011698, 13.588055], [1.709827, -1.13447, 12.574357], [9.481789, 3.753177, 11.771745], [1.596245, 1.622353, 11.228971], [9.508416, -0.436899, 10.548384], [1.630666, 4.420441, 9.715327], [9.473995, 2.361189, 9.034741], [1.604039, 0.230365, 8.491966], [0.134277, 5.118012, 7.689355], [1.515311, 2.971844, 6.675657], [9.376424, 0.725953, 6.478075], [2.801749, 5.197595, 5.259254], [6.105639, 3.603822, 15.80185], [4.546992, 1.450351, 16.31299], [6.066257, -0.58458, 17.067866], [4.516066, 4.325785, 17.814678], [6.101347, 2.198098, 18.488725], [4.526912, 0.106427, 19.184645], [6.095117, -1.994581, 19.902513], [4.519567, 5.978123, 0.361198], [6.102462, 3.877115, 1.079066], [4.525797, 1.785444, 1.774987], [6.091616, -0.342243, 2.449033], [4.490707, 4.568123, 3.195846], [6.122542, 2.533191, 3.950722], [4.530089, 0.37972, 4.461862], [4.377299, -1.214053, 15.004457], [4.649774, 3.257589, 13.785637], [3.090861, 1.011698, 13.588055], [4.860927, -1.13447, 12.574357], [3.179589, 3.753177, 11.771745], [4.747345, 1.622353, 11.228971], [3.206216, -0.436899, 10.548384], [4.781766, 4.420441, 9.715327], [3.171795, 2.361189, 9.034741], [4.755139, 0.230365, 8.491966], [3.285377, 5.118012, 7.689355], [4.666411, 2.971844, 6.675657], [3.074224, 0.725953, 6.478075], [5.952849, 5.197595, 5.259254], [9.256739, 3.603822, 15.80185], [7.698092, 1.450351, 16.31299], [9.217357, -0.58458, 17.067866], [7.667166, 4.325785, 17.814678], [9.252447, 2.198098, 18.488725], [7.678012, 0.106427, 19.184645], [9.246217, -1.994581, 19.902513], [7.670667, 5.978123, 0.361198], [9.253562, 3.877115, 1.079066], [7.676897, 1.785444, 1.774987], [9.242716, -0.342243, 2.449033], [7.641807, 4.568123, 3.195846], [9.273642, 2.533191, 3.950722], [7.681189, 0.37972, 4.461862], [7.528399, -1.214053, 15.004457], [7.800874, 3.257589, 13.785637], [6.241961, 1.011698, 13.588055], [8.012027, -1.13447, 12.574357], [6.330689, 3.753177, 11.771745], [7.898445, 1.622353, 11.228971], [6.357316, -0.436899, 10.548384], [7.932866, 4.420441, 9.715327], [6.322895, 2.361189, 9.034741], [7.906239, 0.230365, 8.491966], [6.436477, 5.118012, 7.689355], [7.817511, 2.971844, 6.675657], [6.225324, 0.725953, 6.478075], [9.103949, 5.197595, 5.259254]]}}, {"cell": "Σ5(210) tilt boundary with one V", "site": "in place of one Mo, 0.1 Å from site 5, 13 neighbours at 2.45–3.37 Å and the next at 4.06", "energy_from_the_grain_eV": 0.013, "dft_version": "0.2.0", "k_mesh": [4, 5, 2], "energy_eV": -415209.3088582682, "stress_GPa": [[2.6272, 0.0828, 0.066], [0.0828, 3.2728, 0.7483], [0.066, 0.7483, 0.8805]], "total_site_moment_bohr_magnetons": 0.0, "start_made_by": "relaxation in the learned potential PET-OMat", "start_angstrom": {"symbols": ["Mo", "Mo", "Mo", "Mo", "Mo", "Mo", "Mo", "Mo", "Mo", "Mo", "Mo", "Mo", "Mo", "Mo", "Mo", "Mo", "Mo", "Mo", "Mo", "Mo", "Mo", "Mo", "Mo", "Mo", "Mo", "Mo", "Mo", "Mo", "V", "Mo", "Mo", "Mo", "Mo", "Mo", "Mo", "Mo", "Mo", "Mo", "Mo", "Mo", "Mo", "Mo", "Mo", "Mo", "Mo", "Mo", "Mo", "Mo", "Mo", "Mo", "Mo", "Mo", "Mo", "Mo", "Mo", "Mo", "Mo", "Mo", "Mo", "Mo", "Mo", "Mo", "Mo", "Mo", "Mo", "Mo", "Mo", "Mo", "Mo", "Mo", "Mo", "Mo", "Mo", "Mo", "Mo", "Mo", "Mo", "Mo", "Mo", "Mo", "Mo", "Mo", "Mo", "Mo"], "cell": [[9.4533, 0.0, 0.0], [0.0, 7.046074, 0.0], [0.0, -3.053299, 20.233088]], "positions": [[2.954803, 3.601866, 15.812172], [1.386612, 1.447066, 16.314208], [2.897331, -0.589187, 17.065359], [1.349807, 4.320999, 17.811993], [2.937659, 2.188671, 18.487124], [1.363363, 0.097953, 19.179927], [2.933164, -2.003387, 19.89774], [1.356827, 5.969865, 0.359455], [2.940143, 3.869037, 1.077907], [1.364278, 1.777164, 1.773554], [2.931105, -0.34942, 2.449608], [1.329178, 4.561403, 3.199849], [2.966303, 2.527451, 3.950529], [1.375308, 0.374486, 4.467068], [1.192225, -1.210494, 14.995941], [1.506688, 3.260864, 13.80002], [9.397332, 1.024339, 13.644661], [1.754613, -1.127461, 12.581355], [9.503022, 3.756222, 11.789201], [1.621867, 1.630719, 11.247947], [9.539315, -0.427965, 10.561952], [1.659933, 4.428432, 9.729148], [9.498798, 2.369879, 9.047292], [1.626668, 0.24081, 8.504079], [0.169737, 5.127716, 7.697071], [1.528073, 2.978255, 6.683978], [9.385377, 0.733729, 6.484508], [2.78536, 5.196235, 5.264969], [6.092541, 3.572952, 15.837242], [4.54932, 1.457648, 16.303288], [6.047169, -0.607753, 17.060788], [4.511116, 4.312903, 17.805034], [6.088529, 2.187555, 18.476054], [4.515846, 0.097093, 19.179445], [6.08243, -2.005443, 19.899969], [4.508564, 5.969269, 0.359292], [6.091776, 3.869155, 1.077226], [4.515665, 1.776863, 1.77335], [6.082111, -0.349708, 2.450905], [4.480363, 4.561235, 3.199118], [6.117905, 2.527477, 3.950474], [4.526195, 0.374696, 4.466705], [4.356147, -1.220436, 15.002625], [4.699301, 3.311124, 13.823303], [3.101899, 1.03552, 13.627098], [4.901946, -1.115134, 12.584159], [3.214013, 3.757031, 11.797383], [4.770576, 1.636444, 11.252247], [3.235485, -0.427649, 10.560171], [4.808615, 4.431375, 9.727374], [3.196153, 2.370646, 9.049676], [4.77721, 0.242358, 8.504891], [3.318957, 5.127553, 7.696498], [4.678545, 2.978926, 6.684921], [3.08284, 0.734081, 6.485031], [5.934465, 5.195573, 5.265473], [9.233401, 3.602681, 15.811231], [7.675458, 1.454134, 16.302845], [9.191581, -0.587986, 17.055163], [7.641766, 4.313346, 17.801862], [9.23828, 2.187879, 18.485314], [7.665637, 0.096616, 19.179088], [9.231055, -2.002878, 19.895231], [7.658948, 5.969592, 0.358273], [9.242539, 3.869029, 1.077258], [7.66676, 1.776767, 1.773271], [9.232732, -0.34924, 2.449229], [7.631579, 4.561301, 3.199457], [9.268972, 2.527509, 3.950574], [7.677356, 0.374513, 4.466787], [7.463472, -1.236146, 14.991231], [7.786465, 3.283628, 13.812998], [6.250621, 1.029458, 13.597621], [8.055868, -1.122333, 12.58257], [6.356999, 3.7639, 11.783158], [7.924603, 1.633066, 11.246317], [6.387977, -0.426069, 10.559639], [7.962716, 4.430754, 9.724694], [6.346943, 2.371326, 9.046388], [7.928919, 0.241648, 8.502781], [6.470784, 5.127879, 7.695422], [7.829971, 2.977945, 6.680519], [6.233564, 0.733455, 6.484582], [9.085689, 5.196064, 5.265893]]}, "relaxed_by_dft_angstrom": {"symbols": ["Mo", "Mo", "Mo", "Mo", "Mo", "Mo", "Mo", "Mo", "Mo", "Mo", "Mo", "Mo", "Mo", "Mo", "Mo", "Mo", "Mo", "Mo", "Mo", "Mo", "Mo", "Mo", "Mo", "Mo", "Mo", "Mo", "Mo", "Mo", "V", "Mo", "Mo", "Mo", "Mo", "Mo", "Mo", "Mo", "Mo", "Mo", "Mo", "Mo", "Mo", "Mo", "Mo", "Mo", "Mo", "Mo", "Mo", "Mo", "Mo", "Mo", "Mo", "Mo", "Mo", "Mo", "Mo", "Mo", "Mo", "Mo", "Mo", "Mo", "Mo", "Mo", "Mo", "Mo", "Mo", "Mo", "Mo", "Mo", "Mo", "Mo", "Mo", "Mo", "Mo", "Mo", "Mo", "Mo", "Mo", "Mo", "Mo", "Mo", "Mo", "Mo", "Mo", "Mo"], "cell": [[9.4533, 0.0, 0.0], [0.0, 7.046074, 0.0], [0.0, -3.053299, 20.233088]], "positions": [[2.962662, 3.606222, 15.810666], [1.386419, 1.446114, 16.309923], [2.900706, -0.584321, 17.063642], [1.348728, 4.320326, 17.81159], [2.933553, 2.189376, 18.488937], [1.357645, 0.098008, 19.17556], [2.927248, -2.005853, 19.89384], [1.3504, 5.968781, 0.35989], [2.933228, 3.866623, 1.077422], [1.357668, 1.776074, 1.770088], [2.925509, -0.3501, 2.449474], [1.327124, 4.556925, 3.200321], [2.957226, 2.524709, 3.950245], [1.373542, 0.367423, 4.467575], [1.22554, -1.219445, 15.00078], [1.513533, 3.247638, 13.801197], [9.387798, 1.00822, 13.645783], [1.73651, -1.125725, 12.579641], [9.509233, 3.763179, 11.793028], [1.63151, 1.635945, 11.245878], [9.540295, -0.422022, 10.564292], [1.664495, 4.431617, 9.727541], [9.504888, 2.374217, 9.050405], [1.630976, 0.240539, 8.502489], [0.160191, 5.133735, 7.698263], [1.530576, 2.988032, 6.682329], [9.388607, 0.755293, 6.486889], [2.799132, 5.20091, 5.26481], [6.095231, 3.559591, 15.83908], [4.549103, 1.464088, 16.303548], [6.048023, -0.603548, 17.047363], [4.509616, 4.312113, 17.807547], [6.084434, 2.189136, 18.479052], [4.511941, 0.098338, 19.17635], [6.076721, -2.005182, 19.893512], [4.502496, 5.967854, 0.361719], [6.084867, 3.866729, 1.078734], [4.509478, 1.775365, 1.770076], [6.076369, -0.349367, 2.449764], [4.479187, 4.556704, 3.199413], [6.108785, 2.523646, 3.94999], [4.524046, 0.367874, 4.466958], [4.378225, -1.235633, 15.001597], [4.71705, 3.304481, 13.832806], [3.086481, 1.028825, 13.619797], [4.878797, -1.109572, 12.581532], [3.218519, 3.767404, 11.803222], [4.78041, 1.645379, 11.255473], [3.235978, -0.419124, 10.55854], [4.814274, 4.434626, 9.730289], [3.202999, 2.377307, 9.052627], [4.781749, 0.243679, 8.504125], [3.311454, 5.133664, 7.697829], [4.682216, 2.987659, 6.684971], [3.085152, 0.753781, 6.487401], [5.947171, 5.202241, 5.266687], [9.241286, 3.603256, 15.810485], [7.669668, 1.445436, 16.30491], [9.193184, -0.583816, 17.047281], [7.640737, 4.311508, 17.803313], [9.233664, 2.186302, 18.485466], [7.659893, 0.09715, 19.176689], [9.224574, -2.004902, 19.888766], [7.652644, 5.967489, 0.361108], [9.234878, 3.86634, 1.075833], [7.660138, 1.775419, 1.769774], [9.226763, -0.349502, 2.447778], [7.629609, 4.556307, 3.200394], [9.26082, 2.524871, 3.949724], [7.675727, 0.367957, 4.466166], [7.489478, -1.281012, 14.984], [7.803304, 3.23933, 13.811657], [6.239401, 1.023596, 13.620068], [8.031938, -1.121295, 12.579595], [6.362511, 3.777474, 11.794754], [7.931493, 1.636631, 11.239697], [6.389175, -0.419025, 10.558688], [7.966095, 4.432215, 9.725265], [6.352584, 2.376647, 9.051278], [7.933336, 0.240117, 8.499746], [6.46288, 5.132847, 7.697858], [7.832381, 2.988037, 6.68134], [6.237099, 0.751407, 6.487886], [9.100252, 5.203158, 5.265733]]}}, {"cell": "Σ5(210) tilt boundary with one V", "site": "in place of one Mo, 0.0 Å from site 11, 14 neighbours at 2.61–3.23 Å and the next at 4.16", "energy_from_the_grain_eV": 0.038, "dft_version": "0.2.0", "k_mesh": [4, 5, 2], "energy_eV": -415209.2889298707, "stress_GPa": [[2.674, 0.0004, -0.0099], [0.0004, 3.3246, 0.6766], [-0.0099, 0.6766, 0.595]], "total_site_moment_bohr_magnetons": 0.0, "start_made_by": "relaxation in the learned potential PET-OMat", "start_angstrom": {"symbols": ["Mo", "Mo", "Mo", "Mo", "Mo", "Mo", "Mo", "Mo", "Mo", "Mo", "V", "Mo", "Mo", "Mo", "Mo", "Mo", "Mo", "Mo", "Mo", "Mo", "Mo", "Mo", "Mo", "Mo", "Mo", "Mo", "Mo", "Mo", "Mo", "Mo", "Mo", "Mo", "Mo", "Mo", "Mo", "Mo", "Mo", "Mo", "Mo", "Mo", "Mo", "Mo", "Mo", "Mo", "Mo", "Mo", "Mo", "Mo", "Mo", "Mo", "Mo", "Mo", "Mo", "Mo", "Mo", "Mo", "Mo", "Mo", "Mo", "Mo", "Mo", "Mo", "Mo", "Mo", "Mo", "Mo", "Mo", "Mo", "Mo", "Mo", "Mo", "Mo", "Mo", "Mo", "Mo", "Mo", "Mo", "Mo", "Mo", "Mo", "Mo", "Mo", "Mo", "Mo"], "cell": [[9.4533, 0.0, 0.0], [0.0, 7.046074, 0.0], [0.0, -3.053299, 20.233088]], "positions": [[2.955962, 3.598551, 15.814412], [1.397506, 1.444941, 16.32178], [2.91574, -0.593704, 17.086302], [1.366424, 4.320062, 17.828077], [2.951659, 2.193002, 18.502149], [1.378038, 0.102589, 19.196641], [2.945248, -2.00572, 19.932442], [1.37967, 5.97654, 0.382522], [2.952627, 3.88515, 1.094932], [1.384311, 1.771699, 1.784621], [2.941597, -0.345216, 2.463172], [1.350412, 4.570809, 3.197761], [2.97518, 2.514183, 3.941636], [1.394041, 0.367566, 4.451285], [1.226002, -1.210277, 15.010215], [1.50207, 3.269007, 13.792638], [9.397944, 1.021288, 13.586215], [1.713446, -1.124413, 12.580281], [9.485501, 3.761294, 11.775503], [1.599431, 1.630981, 11.23124], [9.512132, -0.42903, 10.549448], [1.634546, 4.428828, 9.716852], [9.477497, 2.367978, 9.034777], [1.607632, 0.238037, 8.491921], [0.137519, 5.125025, 7.690415], [1.518048, 2.979267, 6.678007], [9.383971, 0.733892, 6.471744], [2.806338, 5.205483, 5.245823], [6.106353, 3.598502, 15.816192], [4.547829, 1.445124, 16.321838], [6.066637, -0.590929, 17.082436], [4.516723, 4.320238, 17.828225], [6.100328, 2.192401, 18.505929], [4.528085, 0.102589, 19.196514], [6.095387, -2.000938, 19.91577], [4.512037, 5.976336, 0.382211], [6.10062, 3.868308, 1.092173], [4.519232, 1.771715, 1.784443], [6.079008, -0.348811, 2.457575], [4.485392, 4.570369, 3.198541], [6.123271, 2.52879, 3.954911], [4.518164, 0.367233, 4.452746], [4.373949, -1.209731, 15.009795], [4.653794, 3.269197, 13.792565], [3.095679, 1.022059, 13.586281], [4.865821, -1.124593, 12.579964], [3.183472, 3.762015, 11.776251], [4.750899, 1.630965, 11.231211], [3.210262, -0.429543, 10.550382], [4.784039, 4.428634, 9.715816], [3.175346, 2.368239, 9.037961], [4.757429, 0.23823, 8.492062], [3.289111, 5.124264, 7.685546], [4.665782, 2.976077, 6.670878], [3.076018, 0.734398, 6.478168], [5.954816, 5.199071, 5.260165], [9.258505, 3.598626, 15.816074], [7.699459, 1.444738, 16.320477], [9.218014, -0.590977, 17.082444], [7.668322, 4.320773, 17.827092], [9.256155, 2.192332, 18.505751], [7.67984, 0.101441, 19.195606], [9.24852, -2.000986, 19.915783], [7.672197, 5.973015, 0.373236], [9.257708, 3.868506, 1.091857], [7.678372, 1.780186, 1.783437], [9.258339, -0.348627, 2.457232], [7.644502, 4.560567, 3.206253], [9.278537, 2.52962, 3.954409], [7.682988, 0.373923, 4.464514], [7.525984, -1.211339, 15.009129], [7.804636, 3.268506, 13.792301], [6.24685, 1.021335, 13.586915], [8.016306, -1.124488, 12.579424], [6.334728, 3.761185, 11.775463], [7.901814, 1.630736, 11.230607], [6.361657, -0.429045, 10.54926], [7.935854, 4.428203, 9.717181], [6.326639, 2.368033, 9.034618], [7.909742, 0.239463, 8.488979], [6.441268, 5.125221, 7.689555], [7.818166, 2.972436, 6.667097], [6.222416, 0.733439, 6.472891], [9.107722, 5.199585, 5.260819]]}, "relaxed_by_dft_angstrom": {"symbols": ["Mo", "Mo", "Mo", "Mo", "Mo", "Mo", "Mo", "Mo", "Mo", "Mo", "V", "Mo", "Mo", "Mo", "Mo", "Mo", "Mo", "Mo", "Mo", "Mo", "Mo", "Mo", "Mo", "Mo", "Mo", "Mo", "Mo", "Mo", "Mo", "Mo", "Mo", "Mo", "Mo", "Mo", "Mo", "Mo", "Mo", "Mo", "Mo", "Mo", "Mo", "Mo", "Mo", "Mo", "Mo", "Mo", "Mo", "Mo", "Mo", "Mo", "Mo", "Mo", "Mo", "Mo", "Mo", "Mo", "Mo", "Mo", "Mo", "Mo", "Mo", "Mo", "Mo", "Mo", "Mo", "Mo", "Mo", "Mo", "Mo", "Mo", "Mo", "Mo", "Mo", "Mo", "Mo", "Mo", "Mo", "Mo", "Mo", "Mo", "Mo", "Mo", "Mo", "Mo"], "cell": [[9.4533, 0.0, 0.0], [0.0, 7.046074, 0.0], [0.0, -3.053299, 20.233088]], "positions": [[2.954306, 3.602964, 15.815391], [1.392657, 1.447418, 16.319506], [2.908663, -0.587371, 17.082648], [1.358151, 4.323575, 17.828653], [2.941236, 2.195698, 18.505196], [1.367379, 0.10576, 19.195521], [2.93443, -2.004726, 19.92899], [1.3682, 5.979461, 0.385447], [2.941467, 3.882378, 1.096644], [1.372514, 1.773367, 1.783805], [2.930275, -0.34807, 2.459245], [1.340744, 4.569516, 3.196374], [2.966176, 2.514255, 3.945067], [1.389626, 0.362105, 4.448592], [1.221285, -1.215425, 15.009675], [1.50994, 3.257616, 13.792245], [9.401366, 1.017283, 13.590132], [1.723187, -1.12551, 12.581288], [9.498292, 3.763966, 11.776175], [1.615674, 1.631552, 11.231138], [9.52706, -0.427485, 10.551439], [1.651095, 4.428973, 9.715427], [9.492226, 2.369478, 9.034779], [1.62044, 0.238019, 8.492125], [0.148363, 5.125919, 7.689144], [1.522354, 2.978659, 6.671687], [9.389617, 0.738993, 6.473492], [2.803933, 5.201199, 5.249215], [6.105108, 3.602505, 15.816133], [4.544307, 1.446867, 16.318996], [6.060098, -0.586696, 17.08205], [4.508209, 4.324026, 17.828089], [6.089975, 2.195096, 18.507568], [4.517571, 0.106181, 19.195468], [6.08437, -1.999523, 19.914817], [4.501541, 5.979447, 0.383351], [6.089083, 3.867503, 1.092471], [4.509408, 1.773759, 1.782998], [6.06869, -0.349351, 2.45672], [4.475639, 4.56713, 3.195411], [6.113344, 2.525928, 3.95827], [4.513258, 0.361035, 4.449112], [4.374051, -1.216259, 15.009636], [4.660916, 3.257711, 13.792135], [3.099336, 1.016471, 13.59217], [4.873848, -1.125946, 12.580374], [3.195868, 3.764024, 11.776282], [4.766526, 1.631515, 11.231575], [3.224546, -0.427882, 10.550221], [4.801006, 4.428335, 9.713831], [3.189668, 2.369829, 9.034504], [4.770529, 0.237439, 8.492579], [3.299785, 5.126121, 7.684389], [4.671551, 2.977641, 6.666035], [3.081318, 0.73493, 6.474841], [5.941182, 5.197324, 5.265854], [9.257122, 3.603205, 15.81634], [7.695127, 1.446565, 16.317994], [9.210678, -0.586488, 17.082121], [7.659737, 4.323909, 17.827313], [9.24604, 2.195338, 18.507846], [7.669032, 0.105906, 19.197303], [9.237474, -1.999478, 19.914959], [7.660957, 5.976152, 0.37535], [9.246557, 3.867391, 1.092143], [7.667847, 1.781149, 1.785309], [9.247262, -0.349436, 2.456147], [7.633674, 4.557297, 3.206979], [9.271407, 2.52663, 3.956358], [7.678746, 0.368125, 4.464476], [7.522737, -1.213807, 15.0072], [7.812931, 3.259529, 13.792022], [6.250432, 1.017713, 13.589664], [8.02445, -1.125546, 12.580325], [6.34718, 3.764094, 11.776761], [7.917684, 1.631569, 11.231742], [6.375778, -0.427809, 10.550505], [7.952547, 4.429008, 9.716325], [6.341177, 2.369259, 9.035058], [7.922978, 0.238264, 8.491348], [6.452926, 5.125285, 7.68878], [7.823463, 2.970494, 6.661786], [6.229589, 0.738433, 6.475632], [9.104296, 5.196948, 5.26506]]}}, {"cell": "Σ5(210) tilt boundary with one V", "site": "in place of one Mo, 0.1 Å from site 1, 12 neighbours at 2.46–3.15 Å and the next at 4.06", "energy_from_the_grain_eV": 0.083, "dft_version": "0.2.0", "k_mesh": [4, 5, 2], "energy_eV": -415209.2382472096, "stress_GPa": [[2.5293, -0.0287, -0.1439], [-0.0287, 3.2903, 0.7487], [-0.1439, 0.7487, 0.9007]], "total_site_moment_bohr_magnetons": 0.0, "start_made_by": "relaxation in the learned potential PET-OMat", "start_angstrom": {"symbols": ["Mo", "Mo", "Mo", "Mo", "Mo", "Mo", "Mo", "Mo", "Mo", "Mo", "Mo", "Mo", "Mo", "Mo", "Mo", "Mo", "Mo", "Mo", "Mo", "Mo", "Mo", "Mo", "Mo", "Mo", "Mo", "Mo", "V", "Mo", "Mo", "Mo", "Mo", "Mo", "Mo", "Mo", "Mo", "Mo", "Mo", "Mo", "Mo", "Mo", "Mo", "Mo", "Mo", "Mo", "Mo", "Mo", "Mo", "Mo", "Mo", "Mo", "Mo", "Mo", "Mo", "Mo", "Mo", "Mo", "Mo", "Mo", "Mo", "Mo", "Mo", "Mo", "Mo", "Mo", "Mo", "Mo", "Mo", "Mo", "Mo", "Mo", "Mo", "Mo", "Mo", "Mo", "Mo", "Mo", "Mo", "Mo", "Mo", "Mo", "Mo", "Mo", "Mo", "Mo"], "cell": [[9.4533, 0.0, 0.0], [0.0, 7.046074, 0.0], [0.0, -3.053299, 20.233088]], "positions": [[2.948317, 3.597087, 15.812543], [1.388428, 1.442553, 16.320374], [2.89942, -0.59476, 17.081679], [1.351996, 4.319365, 17.826868], [2.937095, 2.189971, 18.501427], [1.362457, 0.09911, 19.200238], [2.928448, -2.002783, 19.920415], [1.352236, 5.971828, 0.380357], [2.934352, 3.871912, 1.096455], [1.357515, 1.777138, 1.799826], [2.91443, -0.346769, 2.475248], [1.314969, 4.563393, 3.224047], [2.953592, 2.527725, 3.967524], [1.348774, 0.37477, 4.512944], [1.197896, -1.208123, 15.001069], [1.511187, 3.269098, 13.787103], [9.41211, 1.02257, 13.57469], [1.750816, -1.123235, 12.574448], [9.509774, 3.761369, 11.76461], [1.624196, 1.633072, 11.220053], [9.543293, -0.424319, 10.535726], [1.665207, 4.432099, 9.710063], [9.502306, 2.367014, 9.003439], [1.619822, 0.252499, 8.467493], [0.194473, 5.138175, 7.681792], [1.512785, 2.938835, 6.620011], [9.380731, 0.761333, 6.480107], [2.766686, 5.194335, 5.279877], [6.100437, 3.59715, 15.812183], [4.53984, 1.442173, 16.319028], [6.05127, -0.594798, 17.080387], [4.503273, 4.319271, 17.824909], [6.088979, 2.189948, 18.500137], [4.513591, 0.099591, 19.196396], [6.080611, -2.002168, 19.918473], [4.50332, 5.970943, 0.374108], [6.087088, 3.872166, 1.093392], [4.508904, 1.778409, 1.787845], [6.078359, -0.346726, 2.468272], [4.467183, 4.562037, 3.208636], [6.111719, 2.529674, 3.96187], [4.516492, 0.372728, 4.468673], [4.347421, -1.207822, 15.000275], [4.663355, 3.270046, 13.788499], [3.109356, 1.023986, 13.576368], [4.906588, -1.123087, 12.57771], [3.207832, 3.764502, 11.770087], [4.777461, 1.63134, 11.227955], [3.236078, -0.426292, 10.541991], [4.820041, 4.430283, 9.715008], [3.199116, 2.372448, 9.031575], [4.78431, 0.237722, 8.498772], [3.334393, 5.124941, 7.696472], [4.676883, 2.987918, 6.688656], [3.09113, 0.733455, 6.484111], [5.910284, 5.19167, 5.26914], [9.251071, 3.597507, 15.812652], [7.691314, 1.442139, 16.319744], [9.201855, -0.594635, 17.080276], [7.655045, 4.319688, 17.825744], [9.240076, 2.189593, 18.502272], [7.665482, 0.099648, 19.198471], [9.231585, -2.002625, 19.919874], [7.656231, 5.972326, 0.377115], [9.238543, 3.871492, 1.100216], [7.661384, 1.778822, 1.79441], [9.224858, -0.343608, 2.476478], [7.621063, 4.564851, 3.214653], [9.261885, 2.523102, 3.990898], [7.679118, 0.382976, 4.498782], [7.498295, -1.208933, 14.998659], [7.815777, 3.267965, 13.786039], [6.262484, 1.023022, 13.572863], [8.055518, -1.123077, 12.571376], [6.360672, 3.763392, 11.769162], [7.92961, 1.632024, 11.215008], [6.39957, -0.42857, 10.534642], [7.971427, 4.431647, 9.705574], [6.355076, 2.369348, 9.030828], [7.951567, 0.242691, 8.454164], [6.492733, 5.119591, 7.680858], [7.838668, 2.934734, 6.653119], [6.222016, 0.731259, 6.482678], [9.049635, 5.211285, 5.289917]]}, "relaxed_by_dft_angstrom": {"symbols": ["Mo", "Mo", "Mo", "Mo", "Mo", "Mo", "Mo", "Mo", "Mo", "Mo", "Mo", "Mo", "Mo", "Mo", "Mo", "Mo", "Mo", "Mo", "Mo", "Mo", "Mo", "Mo", "Mo", "Mo", "Mo", "Mo", "V", "Mo", "Mo", "Mo", "Mo", "Mo", "Mo", "Mo", "Mo", "Mo", "Mo", "Mo", "Mo", "Mo", "Mo", "Mo", "Mo", "Mo", "Mo", "Mo", "Mo", "Mo", "Mo", "Mo", "Mo", "Mo", "Mo", "Mo", "Mo", "Mo", "Mo", "Mo", "Mo", "Mo", "Mo", "Mo", "Mo", "Mo", "Mo", "Mo", "Mo", "Mo", "Mo", "Mo", "Mo", "Mo", "Mo", "Mo", "Mo", "Mo", "Mo", "Mo", "Mo", "Mo", "Mo", "Mo", "Mo", "Mo"], "cell": [[9.4533, 0.0, 0.0], [0.0, 7.046074, 0.0], [0.0, -3.053299, 20.233088]], "positions": [[2.95078, 3.603727, 15.810715], [1.387985, 1.44491, 16.317996], [2.902404, -0.586886, 17.07928], [1.35022, 4.321652, 17.826421], [2.933108, 2.194483, 18.503659], [1.357952, 0.103137, 19.199205], [2.922954, -1.998622, 19.917556], [1.347605, 5.975262, 0.381834], [2.929616, 3.874247, 1.098258], [1.353558, 1.780868, 1.797743], [2.9126, -0.341586, 2.475359], [1.316981, 4.563913, 3.226334], [2.951528, 2.529988, 3.968164], [1.347863, 0.372412, 4.511444], [1.218927, -1.218122, 15.004006], [1.515557, 3.246612, 13.786443], [9.410767, 1.011171, 13.575497], [1.734307, -1.127914, 12.571268], [9.511165, 3.762671, 11.770729], [1.63054, 1.630928, 11.218923], [9.543836, -0.428828, 10.537926], [1.668358, 4.426948, 9.71087], [9.50648, 2.359659, 9.012427], [1.620547, 0.242873, 8.470446], [0.170511, 5.132311, 7.684568], [1.507266, 2.959305, 6.606199], [9.382348, 0.779631, 6.473755], [2.787178, 5.204987, 5.283901], [6.10291, 3.603117, 15.810949], [4.538545, 1.444819, 16.317474], [6.053826, -0.586938, 17.078197], [4.501095, 4.322074, 17.824809], [6.084951, 2.194386, 18.502221], [4.508639, 0.104198, 19.194562], [6.075247, -1.997872, 19.91508], [4.498262, 5.976344, 0.376684], [6.082326, 3.874027, 1.096109], [4.504716, 1.782215, 1.78786], [6.072422, -0.343072, 2.466289], [4.468869, 4.56417, 3.209008], [6.106846, 2.535148, 3.96772], [4.517473, 0.374346, 4.472623], [4.369315, -1.218816, 15.003681], [4.668776, 3.251025, 13.787648], [3.10699, 1.012439, 13.577436], [4.89068, -1.125966, 12.576884], [3.209385, 3.765667, 11.771382], [4.783526, 1.629447, 11.223761], [3.237473, -0.428491, 10.542031], [4.821128, 4.425075, 9.71636], [3.202606, 2.370034, 9.031339], [4.78782, 0.233193, 8.491348], [3.323791, 5.125897, 7.700119], [4.674376, 2.983973, 6.680717], [3.083616, 0.747898, 6.486259], [5.929488, 5.200286, 5.272391], [9.253812, 3.604797, 15.811328], [7.691351, 1.444506, 16.318544], [9.204994, -0.586666, 17.078301], [7.653145, 4.321889, 17.826144], [9.236016, 2.194444, 18.504123], [7.660699, 0.103892, 19.195866], [9.226214, -1.99901, 19.915778], [7.651456, 5.974873, 0.379126], [9.233672, 3.873282, 1.099124], [7.656105, 1.783951, 1.788341], [9.224028, -0.340986, 2.470682], [7.624167, 4.565966, 3.215429], [9.257818, 2.528105, 3.986975], [7.681276, 0.388066, 4.482724], [7.52036, -1.222084, 15.003082], [7.820221, 3.244, 13.785259], [6.262535, 1.008497, 13.570685], [8.035553, -1.129262, 12.569473], [6.362781, 3.763685, 11.772033], [7.934562, 1.627259, 11.211789], [6.399492, -0.43384, 10.53147], [7.972891, 4.422799, 9.710384], [6.358245, 2.358372, 9.033425], [7.95863, 0.225248, 8.448593], [6.474091, 5.102829, 7.684061], [7.840403, 2.952122, 6.679968], [6.243352, 0.721894, 6.487452], [9.065278, 5.237434, 5.295801]]}}, {"cell": "Σ5(210) tilt boundary with one V", "site": "interstitial, 10 neighbours at 2.37–2.96 Å and the next at 3.91", "energy_from_the_grain_eV": 0.139, "dft_version": "0.2.0", "k_mesh": [4, 5, 2], "energy_eV": -420176.66024969233, "stress_GPa": [[-0.4855, -0.0786, 1.0123], [-0.0786, 1.0817, 0.5855], [1.0123, 0.5855, -3.0507]], "total_site_moment_bohr_magnetons": 0.0, "start_made_by": "relaxation in the learned potential PET-OMat", "start_angstrom": {"symbols": ["Mo", "Mo", "Mo", "Mo", "Mo", "Mo", "Mo", "Mo", "Mo", "Mo", "Mo", "Mo", "Mo", "Mo", "Mo", "Mo", "Mo", "Mo", "Mo", "Mo", "Mo", "Mo", "Mo", "Mo", "Mo", "Mo", "Mo", "Mo", "Mo", "Mo", "Mo", "Mo", "Mo", "Mo", "Mo", "Mo", "Mo", "Mo", "Mo", "Mo", "Mo", "Mo", "Mo", "Mo", "Mo", "Mo", "Mo", "Mo", "Mo", "Mo", "Mo", "Mo", "Mo", "Mo", "Mo", "Mo", "Mo", "Mo", "Mo", "Mo", "Mo", "Mo", "Mo", "Mo", "Mo", "Mo", "Mo", "Mo", "Mo", "Mo", "Mo", "Mo", "Mo", "Mo", "Mo", "Mo", "Mo", "Mo", "Mo", "Mo", "Mo", "Mo", "Mo", "Mo", "V"], "cell": [[9.4533, 0.0, 0.0], [0.0, 7.046074, 0.0], [0.0, -3.053299, 20.233088]], "positions": [[2.984054, 3.705171, 15.779879], [1.423901, 1.536389, 16.330906], [2.967912, -0.490961, 17.041078], [1.408398, 4.424536, 17.792784], [2.991708, 2.304496, 18.465908], [1.413403, 0.204227, 19.153248], [2.989124, -1.887358, 19.868759], [1.409054, 6.097965, 0.297595], [2.994748, 3.972959, 1.003293], [1.415487, 1.899451, 1.731756], [2.988312, -0.228606, 2.384994], [1.400003, 4.702688, 2.999243], [3.00818, 2.654608, 3.943615], [1.438398, 0.527299, 4.392885], [1.311167, -1.176381, 14.997799], [1.46977, 3.185152, 13.813893], [9.36184, 0.910326, 13.537417], [1.61647, -1.249239, 12.564519], [9.427588, 3.640542, 11.817034], [1.533915, 1.495604, 11.270416], [9.43069, -0.538064, 10.597883], [1.554599, 4.289656, 9.773098], [9.399832, 2.242125, 9.075432], [1.534154, 0.100918, 8.497284], [0.012568, 5.005668, 7.885475], [1.502217, 2.850863, 6.818257], [9.359453, 0.700072, 6.472702], [2.911484, 5.131347, 5.15942], [6.136954, 3.699723, 15.786997], [4.580633, 1.541515, 16.334244], [6.122953, -0.492755, 17.057014], [4.562705, 4.42724, 17.78316], [6.147227, 2.300088, 18.480669], [4.575192, 0.20541, 19.149034], [6.142131, -1.890898, 19.889637], [4.569526, 6.101239, 0.299421], [6.163999, 3.977029, 1.052073], [4.573552, 1.900451, 1.731544], [6.136694, -0.246814, 2.429168], [4.549744, 4.703059, 3.000872], [6.148404, 2.682493, 3.960364], [4.541422, 0.526277, 4.392624], [4.486765, -1.16527, 14.97054], [4.629345, 3.203014, 13.813802], [3.04754, 0.953402, 13.985658], [4.720222, -1.249855, 12.546065], [3.110723, 3.607118, 11.803574], [4.674056, 1.490104, 11.287501], [3.123155, -0.566253, 10.551213], [4.689529, 4.285116, 9.774528], [3.105862, 2.210154, 9.067618], [4.694953, 0.101367, 8.498874], [3.162372, 4.987062, 7.705182], [4.616593, 2.849721, 6.825378], [3.057869, 0.509437, 6.46738], [5.396788, 5.170166, 5.41275], [9.286161, 3.692644, 15.798573], [7.732502, 1.536185, 16.33546], [9.269719, -0.493999, 17.066091], [7.710328, 4.416392, 17.814961], [9.290299, 2.296832, 18.483832], [7.719277, 0.205588, 19.175], [9.287558, -1.890198, 19.890026], [7.716193, 6.080881, 0.364773], [9.276461, 3.975809, 1.055841], [7.720286, 1.912846, 1.76843], [9.292355, -0.245796, 2.429649], [7.700795, 4.69526, 3.345007], [9.320603, 2.682476, 3.962927], [7.716245, 0.500136, 4.354846], [7.634452, -1.17583, 15.016816], [7.795057, 3.195498, 13.820407], [6.21429, 0.958124, 13.980205], [7.889005, -1.247571, 12.583637], [6.262722, 3.619906, 11.823544], [7.827813, 1.507839, 11.298716], [6.26952, -0.536674, 10.599586], [7.84803, 4.306619, 9.821835], [6.262529, 2.239339, 9.080218], [7.841898, 0.154704, 8.548154], [6.304867, 5.006243, 7.890458], [7.786186, 2.990729, 6.333912], [6.208765, 0.699066, 6.472301], [9.879677, 5.171914, 5.408197], [7.759235, -1.397946, 6.030117]]}, "relaxed_by_dft_angstrom": {"symbols": ["Mo", "Mo", "Mo", "Mo", "Mo", "Mo", "Mo", "Mo", "Mo", "Mo", "Mo", "Mo", "Mo", "Mo", "Mo", "Mo", "Mo", "Mo", "Mo", "Mo", "Mo", "Mo", "Mo", "Mo", "Mo", "Mo", "Mo", "Mo", "Mo", "Mo", "Mo", "Mo", "Mo", "Mo", "Mo", "Mo", "Mo", "Mo", "Mo", "Mo", "Mo", "Mo", "Mo", "Mo", "Mo", "Mo", "Mo", "Mo", "Mo", "Mo", "Mo", "Mo", "Mo", "Mo", "Mo", "Mo", "Mo", "Mo", "Mo", "Mo", "Mo", "Mo", "Mo", "Mo", "Mo", "Mo", "Mo", "Mo", "Mo", "Mo", "Mo", "Mo", "Mo", "Mo", "Mo", "Mo", "Mo", "Mo", "Mo", "Mo", "Mo", "Mo", "Mo", "Mo", "V"], "cell": [[9.4533, 0.0, 0.0], [0.0, 7.046074, 0.0], [0.0, -3.053299, 20.233088]], "positions": [[2.947139, 3.755521, 15.756234], [1.38947, 1.588788, 16.328873], [2.944145, -0.455671, 17.041597], [1.383663, 4.44471, 17.787436], [2.972352, 2.333787, 18.459305], [1.398185, 0.229682, 19.155606], [2.985233, -1.867381, 19.855751], [1.408843, 6.116839, 0.301744], [2.998002, 3.989021, 0.999354], [1.423571, 1.904309, 1.732351], [3.01426, -0.218409, 2.3718], [1.439772, 4.69338, 2.994351], [3.020077, 2.642434, 3.921037], [1.49008, 0.509707, 4.405838], [1.258304, -1.147068, 15.018214], [1.430794, 3.180324, 13.793652], [9.34461, 0.872369, 13.55024], [1.707428, -1.280623, 12.606416], [9.419471, 3.605068, 11.800313], [1.527458, 1.444073, 11.272344], [9.452076, -0.577331, 10.603368], [1.538967, 4.26139, 9.784536], [9.400114, 2.197514, 9.091155], [1.505677, 0.0548, 8.481064], [-0.054605, 4.987448, 7.888929], [1.503698, 2.86315, 6.841934], [9.36103, 0.750145, 6.474417], [3.042769, 5.158697, 5.113376], [6.106666, 3.750752, 15.771798], [4.544027, 1.595332, 16.331726], [6.096013, -0.45621, 17.057494], [4.538028, 4.44666, 17.780189], [6.127193, 2.331793, 18.478887], [4.563613, 0.230025, 19.150948], [6.137188, -1.873003, 19.883701], [4.567833, 6.118296, 0.305309], [6.165233, 3.990651, 1.05327], [4.579734, 1.906295, 1.72866], [6.159175, -0.233362, 2.431081], [4.594322, 4.688423, 3.004708], [6.156027, 2.675078, 3.954301], [4.576664, 0.520434, 4.400939], [4.426158, -1.14015, 14.996043], [4.600858, 3.202506, 13.802501], [3.01543, 0.964294, 14.015481], [4.801619, -1.271147, 12.580569], [3.111559, 3.560208, 11.787056], [4.66419, 1.436101, 11.275213], [3.135293, -0.609371, 10.553148], [4.677061, 4.248231, 9.782595], [3.09858, 2.173843, 9.063058], [4.669796, 0.049779, 8.480622], [3.096578, 4.959938, 7.69031], [4.642765, 2.857663, 6.842234], [3.066078, 0.558665, 6.464155], [5.522592, 5.213232, 5.400005], [9.246954, 3.732208, 15.779907], [7.690907, 1.582619, 16.341834], [9.243569, -0.460557, 17.054222], [7.689325, 4.437278, 17.816014], [9.270921, 2.323898, 18.480588], [7.707846, 0.227498, 19.186142], [9.286838, -1.872965, 19.882877], [7.718629, 6.101375, 0.374174], [9.281601, 3.987001, 1.059244], [7.727441, 1.918105, 1.789154], [9.319078, -0.233404, 2.433737], [7.742183, 4.677432, 3.333103], [9.348056, 2.672113, 3.959927], [7.75414, 0.456471, 4.398527], [7.580937, -1.15574, 15.043839], [7.756928, 3.155357, 13.805844], [6.192776, 0.95562, 14.02543], [7.953377, -1.284642, 12.585352], [6.260385, 3.573667, 11.812868], [7.82161, 1.459926, 11.293286], [6.286066, -0.578271, 10.595453], [7.834332, 4.263867, 9.801521], [6.25317, 2.192993, 9.089671], [7.816812, 0.111815, 8.541207], [6.2342, 4.981919, 7.891541], [7.795861, 3.031306, 6.319324], [6.229418, 0.752756, 6.473022], [10.027027, 5.181554, 5.39243], [7.784926, -1.435022, 6.019503]]}}], "run_times": ["r²SCAN equation of state in the DFT code (1 atoms): 13 s on 16 vCPUs (Intel Xeon).", "vibrations with the learned potential PET-OMat (128 atoms): 84 s on 16 vCPUs (AMD EPYC).", "search for sites, and vibrations, with the learned potential PET-OMat, 4 runs (84 to 128 atoms): 137 to 243 s each on 16 vCPUs (AMD EPYC, Intel Xeon).", "r²SCAN relaxation, 3 runs (84 to 128 atoms): 46 to 412 s each on 16 vCPUs (AMD EPYC, Intel Xeon).", "r²SCAN relaxation, 12 runs (84 to 128 atoms): 144 to 4,238 s each on 60 vCPUs (AMD EPYC, Intel Xeon).", "search for the boundary's structure with the learned potential PET-OMat, 3 runs (84 to 108 atoms): 34 to 50 s each on 16 vCPUs (AMD EPYC)."]}